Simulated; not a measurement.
{"material": "Ni₃B on AlP(001)", "family": "metallic compounds on III–V and II–VI semiconductors", "design": {"semiconductor": "AlP", "face": "(001)", "contact": "Ni3B"}, "name": "Ni₃B on AlP(001)", "semiconductor": "AlP", "semiconductor_face": "(001)", "contact": "Ni3B", "contact_structure": "relaxed from COD 8102955", "contact_space_group": "Pnma", "spin": "none, so any magnetic order is left out", "terminating_element": null, "segregated_element": null, "method": "Periodic cells of alternating semiconductor and contact, each with two interfaces and its own orientation of the contact, which takes the strain. The learned potential PET-MAD chose each cell's endings and arrangement. Our DFT code then relaxed all but the semiconductor's middle in r²SCAN (PAW, 480 eV). A barrier joins r²SCAN's Fermi level to the bulk's HSE06 band edges through the electrostatic potential in that middle, with spin–orbit coupling in the valence edge. It and the interface energy are means of the cell's two interfaces. The interface energy is against the bulk semiconductor and the strained contact, whose strain energy is the learned potential's, at the chemical potentials given, and against the pure element for any added atoms. A relaxation has settled once its forces are under 0.12 eV/Å and the next step promises under 0.03 eV, or once they are under 0.35 eV/Å and two steps have gained under 0.03 eV.", "check_against_measurements": {"summary": "This method failed its comparison with measurements on such contacts. Against 47 published barriers of cleanly laid contacts on III–V crystals, nearly all pure metals and two on an antimony-covered face, it was 0.30 eV off (root mean square), and 0.19 eV too low on average. The difference between two contacts on one crystal was 0.22 eV off, which is worse than the 0.17 eV of predicting none, though the difference between two semiconductors under one metal did beat that. These compounds, the ordered alloys and interface energies are unchecked. So these values are this method's, and aren't known to be a real contact's.", "properties": {}}, "notes": ["every interface is clean and at 0 K; the search lets the outer 3 to 4 Å of each crystal mix, which for a reactive metal can take up most or all of the contact, as that may be only 11 Å thick", "the search is short and can miss the lowest arrangement, and the barriers have no image lowering or band bending", "the k-mesh is shifted to leave out the zone's centre, so states at a band's very edge aren't sampled; a negative barrier means that the Fermi level lies in the band, and its size is rough", "VASP supplied the band edges' small steps from the k-mesh to the true extrema, and the spin–orbit shift"], "caution": "Some of these results are doubtful; see the notes after them.", "electron_barrier_eV": 0.78, "hole_barrier_eV": 1.47, "hse06_band_gap_eV": 2.26, "interface_energy_J_per_m2": 1.1, "values_are": "means over the cells", "cells_without_a_result": 0, "barrier_standard_error_eV": 0.1, "barrier_standard_error_is": "from the difference between a cell's two interfaces", "chemical_potentials_against_the_elements_eV": {"Al": -0.75, "P": -0.75, "Ni": -0.16, "B": -0.48}, "cells": [{"contact_face": "(011)", "contact_strains_percent": [0.4, -1.6], "area_angstrom2": 119.8, "formula": "Al65B36Ni119P72", "electron_barrier_eV": 0.76, "hole_barrier_eV": 1.5, "interface_energy_J_per_m2": 1.14, "rough_electron_barriers_at_the_semiconductors_upper_and_lower_faces_from_the_field_in_its_middle_eV": [0.94, 0.58], "k_mesh": [4, 2, 1], "largest_force_eV_per_angstrom": 0.063, "relaxation_settled": true, "thickest_mixed_layer_angstrom": 1.0, "contact_atoms": 155, "contact_atoms_over_3.6_angstrom_from_the_semiconductors": 86, "structure_from_the_learned_potential": {"lattice_angstrom": [[7.738, 0.0, 0.0], [0.0, 15.477, 0.0], [1.186, -5.429, 34.998]], "species": ["Ni", "Ni", "Ni", "Ni", "Ni", "Ni", "B", "B", "B", "B", "B", "B", "Ni", "Ni", "Ni", "Ni", "Ni", "Ni", "B", "Ni", "Ni", "Ni", "B", "Ni", "B", "B", "Ni", "B", "B", "Ni", "Ni", "Ni", "Ni", "Ni", "Ni", "Al", "Ni", "Ni", "Ni", "Ni", "Ni", "Ni", "Ni", "Ni", "Ni", "Ni", "Ni", "Ni", "P", "P", "P", "P", "P", "P", "P", "P", "Al", "Al", "Al", "Al", "Al", "Al", "Al", "Al", "P", "P", "P", "P", "P", "P", "P", "P", "Al", "Al", "Al", "Al", "Al", "Al", "Al", "Al", "P", "P", "P", "P", "P", "P", "P", "P", "Al", "Al", "Al", "Al", "Al", "Al", "Al", "Al", "P", "P", "P", "P", "P", "P", "P", "P", "Al", "Al", "Al", "Al", "Al", "Al", "Al", "Al", "P", "P", "P", "P", "P", "P", "P", "P", "Al", "Al", "Al", "Al", "Al", "Al", "Al", "Al", "P", "P", "P", "P", "P", "P", "P", "P", "Al", "Al", "Al", "Al", "Al", "Al", "Al", "Al", "P", "P", "P", "P", "P", "P", "P", "P", "Al", "Al", "Al", "Al", "Al", "Al", "Al", "Al", "P", "P", "P", "P", "P", "P", "P", "P", "Al", "Al", "Al", "Al", "Al", "Al", "Al", "Al", "P", "P", "P", "P", "P", "P", "P", "P", "Ni", "Ni", "Ni", "Ni", "Ni", "Ni", "Ni", "Ni", "Ni", "Ni", "Ni", "Ni", "Ni", "Ni", "Ni", "Ni", "Ni", "Ni", "B", "B", "Ni", "Ni", "B", "B", "B", "B", "Ni", "Ni", "Ni", "Ni", "Ni", "Ni", "Ni", "Ni", "Ni", "Ni", "B", "B", "B", "B", "B", "B", "Ni", "Ni", "Ni", "Ni", "Ni", "Ni", "Ni", "Ni", "Ni", "Ni", "Ni", "Ni", "Ni", "Ni", "Ni", "Ni", "Ni", "Ni", "Ni", "Ni", "Ni", "Ni", "Ni", "Ni", "B", "B", "B", "B", "B", "B", "Ni", "Ni", "Ni", "Ni", "Ni", "Ni", "Ni", "Ni", "Ni", "Ni", "Ni", "Ni", "B", "B", "B", "B", "B", "B", "Ni", "Ni", "Ni", "Ni", "Ni", "Ni", "Ni", "Ni", "Ni", "Ni", "Ni", "Ni", "Ni", "Ni", "Ni", "Ni", "Ni", "Ni"], "cartesian_positions_angstrom": [[5.909, 7.184, -14.373], [5.946, 1.968, -14.295], [2.04, 1.146, -14.279], [2.088, 6.305, -14.266], [2.007, 11.454, -14.217], [5.897, 12.339, -14.199], [7.194, 8.678, -14.036], [3.31, 15.126, -13.984], [7.222, 3.461, -13.954], [3.329, 9.98, -13.962], [3.359, 4.8, -13.948], [7.226, 13.819, -13.909], [5.429, 9.731, -13.66], [1.573, 8.97, -13.637], [1.623, 3.867, -13.573], [5.495, 14.767, -13.571], [1.537, 14.184, -13.534], [5.428, 4.311, -13.537], [6.332, 5.884, -13.061], [4.101, 1.25, -12.917], [0.21, 1.946, -12.828], [0.166, 7.078, -12.887], [2.384, 2.29, -12.747], [4.069, 6.327, -12.741], [2.272, 12.518, -12.671], [6.166, 0.874, -12.689], [3.986, 11.434, -12.642], [2.302, 7.411, -12.661], [6.138, 11.29, -12.618], [0.119, 12.389, -12.582], [3.646, 13.946, -12.381], [7.505, 9.814, -12.381], [3.537, 8.876, -12.186], [7.531, 4.496, -12.187], [3.711, 3.75, -11.975], [5.782, 7.981, -12.018], [7.518, 15.094, -11.9], [1.941, 5.65, -11.658], [2.118, 0.595, -11.622], [1.823, 10.818, -11.501], [5.897, 2.515, -11.519], [5.686, 12.958, -11.455], [5.797, 5.719, -11.144], [1.58, 3.06, -11.08], [1.799, 13.486, -11.032], [5.584, 10.178, -11.047], [5.096, 0.121, -10.994], [1.293, 8.029, -10.944], [3.82, 1.917, -10.644], [0.052, 1.563, -10.597], [3.799, 5.416, -10.517], [0.123, 6.123, -10.487], [7.537, 13.46, -10.433], [3.58, 10.071, -10.396], [0.036, 9.764, -10.273], [3.888, 13.861, -10.26], [5.856, 1.877, -9.097], [1.957, 5.778, -8.985], [1.977, 1.884, -9.008], [5.766, 13.496, -8.86], [5.851, 5.791, -8.87], [1.894, 9.715, -8.826], [5.758, 9.734, -8.812], [1.89, 13.524, -8.769], [1.93, 3.835, -7.604], [5.829, 3.803, -7.604], [5.822, 0.023, -7.571], [1.972, 7.705, -7.555], [5.793, 7.738, -7.544], [1.932, 0.032, -7.525], [5.77, 11.617, -7.437], [1.899, 11.614, -7.429], [3.843, 11.612, -6.096], [3.894, 0.008, -6.165], [3.875, 3.857, -6.193], [3.869, 7.735, -6.137], [-0.031, 11.614, -6.095], [-0.011, 0.015, -6.151], [0.012, 3.854, -6.177], [0.023, 7.734, -6.164], [3.869, 13.542, -4.788], [3.869, 1.935, -4.788], [3.869, 5.804, -4.788], [3.869, 9.673, -4.788], [0.0, 13.542, -4.788], [0.0, 1.935, -4.788], [0.0, 5.804, -4.788], [0.0, 9.673, -4.788], [5.804, 9.673, -3.42], [5.804, 13.542, -3.42], [5.804, 1.935, -3.42], [5.804, 5.804, -3.42], [1.935, 9.673, -3.42], [1.935, 13.542, -3.42], [1.935, 1.935, -3.42], [1.935, 5.804, -3.42], [5.804, 11.608, -2.052], [5.804, 0.0, -2.052], [5.804, 3.869, -2.052], [5.804, 7.738, -2.052], [1.935, 11.608, -2.052], [1.935, 0.0, -2.052], [1.935, 3.869, -2.052], [1.935, 7.738, -2.052], [0.0, 7.738, -0.684], [0.0, 11.608, -0.684], [0.0, 0.0, -0.684], [0.0, 3.869, -0.684], [3.869, 7.738, -0.684], [3.869, 11.608, -0.684], [3.869, 0.0, -0.684], [3.869, 3.869, -0.684], [0.0, 9.673, 0.684], [0.0, 13.542, 0.684], [0.0, 1.935, 0.684], [0.0, 5.804, 0.684], [3.869, 9.673, 0.684], [3.869, 13.542, 0.684], [3.869, 1.935, 0.684], [3.869, 5.804, 0.684], [1.935, 5.804, 2.052], [1.935, 9.673, 2.052], [1.935, 13.542, 2.052], [1.935, 1.935, 2.052], [5.804, 5.804, 2.052], [5.804, 9.673, 2.052], [5.804, 13.542, 2.052], [5.804, 1.935, 2.052], [1.935, 7.738, 3.42], [1.935, 11.608, 3.42], [1.935, 0.0, 3.42], [1.935, 3.869, 3.42], [5.804, 7.738, 3.42], [5.804, 11.608, 3.42], [5.804, 0.0, 3.42], [5.804, 3.869, 3.42], [3.869, 3.869, 4.788], [3.869, 7.738, 4.788], [3.869, 11.608, 4.788], [3.869, 0.0, 4.788], [7.738, 3.869, 4.788], [7.738, 7.738, 4.788], [7.738, 11.608, 4.788], [7.738, 0.0, 4.788], [3.848, 5.81, 6.13], [3.876, 9.699, 6.181], [3.899, 13.519, 6.205], [3.854, 1.927, 6.129], [7.721, 5.812, 6.128], [7.769, 9.696, 6.206], [7.75, 13.516, 6.185], [7.718, 1.927, 6.13], [5.784, 5.813, 7.47], [1.915, 1.926, 7.47], [5.782, 1.907, 7.478], [1.91, 5.831, 7.476], [5.811, 9.748, 7.559], [1.946, 13.463, 7.568], [5.845, 13.484, 7.61], [1.977, 9.735, 7.614], [1.93, 15.454, 8.811], [5.697, 3.857, 8.783], [5.79, 7.762, 8.81], [1.823, 3.882, 8.784], [5.855, 15.481, 8.9], [1.983, 7.735, 8.898], [5.881, 11.596, 9.114], [2.02, 11.614, 9.132], [7.723, 7.763, 10.132], [3.859, 15.463, 10.142], [3.734, 3.853, 10.141], [7.601, 3.885, 10.151], [0.068, 0.132, 10.27], [3.93, 7.6, 10.274], [0.093, 11.594, 10.596], [3.989, 11.624, 10.617], [3.833, 1.942, 11.476], [7.693, 5.81, 11.468], [0.354, 2.093, 11.599], [4.214, 5.639, 11.596], [0.055, 13.784, 11.753], [3.91, 9.421, 11.758], [0.069, 9.41, 11.924], [3.938, 13.834, 11.943], [2.106, 10.546, 12.099], [5.972, 12.707, 12.119], [6.014, 2.238, 12.169], [2.135, 5.525, 12.162], [2.5, 0.219, 12.281], [6.386, 7.559, 12.272], [5.779, 10.033, 12.792], [5.918, 5.025, 12.793], [2.047, 2.745, 12.796], [1.914, 13.218, 12.813], [1.806, 8.071, 12.855], [5.668, 15.18, 12.87], [4.034, 11.922, 13.252], [0.17, 11.32, 13.249], [4.09, 6.94, 13.369], [0.218, 0.832, 13.391], [4.156, 1.805, 13.575], [0.285, 5.972, 13.564], [5.517, 3.248, 13.77], [1.644, 4.528, 13.77], [7.612, 3.435, 13.852], [3.743, 4.34, 13.847], [5.402, 8.343, 13.896], [1.532, 14.911, 13.916], [1.46, 9.786, 13.879], [5.322, 13.463, 13.895], [7.508, 13.844, 13.957], [3.64, 9.404, 13.958], [3.629, 14.548, 14.135], [7.501, 8.713, 14.125], [6.102, 11.895, 14.72], [2.232, 11.344, 14.726], [6.146, 6.763, 14.794], [2.311, 6.147, 14.792], [2.282, 1.019, 14.802], [6.181, 1.634, 14.803], [0.48, 12.288, 15.079], [4.351, 10.953, 15.085], [4.398, 5.797, 15.119], [0.531, 1.98, 15.128], [0.565, 7.136, 15.192], [4.437, 0.645, 15.206], [5.718, 4.299, 15.389], [1.852, 3.482, 15.386], [5.7, 14.601, 15.458], [1.827, 8.654, 15.453], [5.633, 9.475, 15.478], [1.765, 13.761, 15.483], [0.134, 10.479, 15.801], [0.171, 0.131, 15.8], [0.18, 5.284, 15.855], [4.009, 12.766, 15.794], [4.047, 2.498, 15.872], [4.032, 7.641, 15.793], [3.411, 10.197, 16.665], [3.398, 15.33, 16.708], [3.419, 5.028, 16.688], [7.262, 7.917, 16.699], [7.281, 13.039, 16.66], [7.29, 2.753, 16.691], [5.61, 11.285, 17.063], [5.614, 0.934, 17.072], [5.597, 6.099, 17.054], [1.741, 11.95, 17.068], [1.751, 1.688, 17.054], [1.736, 6.843, 17.068], [6.853, 9.746, 17.396], [6.868, 14.871, 17.376], [6.854, 4.586, 17.377], [3.001, 8.366, 17.375], [2.989, 13.489, 17.39], [2.994, 3.206, 17.414], [5.138, 8.704, 17.748], [5.152, 13.838, 17.732], [5.162, 3.552, 17.739], [1.28, 9.392, 17.734], [1.277, 14.527, 17.75], [1.298, 4.244, 17.726], [3.76, 11.955, 18.44], [3.78, 1.655, 18.447], [3.748, 6.812, 18.435], [7.635, 11.271, 18.439], [7.643, 0.95, 18.391], [7.621, 6.135, 18.441], [2.039, 10.923, 18.807], [2.068, 0.605, 18.759], [2.056, 5.791, 18.779], [5.911, 12.303, 18.797], [5.925, 1.997, 18.789], [5.924, 7.165, 18.771], [3.287, 9.388, 19.124], [3.312, 14.551, 19.112], [3.316, 4.262, 19.114], [7.178, 8.686, 19.122], [7.167, 13.829, 19.107], [7.183, 3.562, 19.085], [5.507, 10.469, 19.491], [5.522, 0.146, 19.506], [5.486, 5.349, 19.466], [1.644, 12.763, 19.497], [1.648, 2.439, 19.448], [1.627, 7.612, 19.516], [1.022, 10.206, 20.413], [1.013, 15.339, 20.345], [1.006, 5.102, 20.32], [4.859, 7.85, 20.324], [4.876, 13.025, 20.381], [4.885, 2.71, 20.394]]}, "structure_relaxed_in_r2scan": {"lattice_angstrom": [[7.738, 0.0, 0.0], [0.0, 15.477, 0.0], [1.202, -5.434, 34.994]], "species": ["Ni", "Ni", "Ni", "Ni", "Ni", "Ni", "B", "B", "B", "B", "B", "B", "Ni", "Ni", "Ni", "Ni", "Ni", "Ni", "B", "Ni", "Ni", "Ni", "B", "Ni", "B", "B", "Ni", "B", "B", "Ni", "Ni", "Ni", "Ni", "Ni", "Ni", "Al", "Ni", "Ni", "Ni", "Ni", "Ni", "Ni", "Ni", "Ni", "Ni", "Ni", "Ni", "Ni", "P", "P", "P", "P", "P", "P", "P", "P", "Al", "Al", "Al", "Al", "Al", "Al", "Al", "Al", "P", "P", "P", "P", "P", "P", "P", "P", "Al", "Al", "Al", "Al", "Al", "Al", "Al", "Al", "P", "P", "P", "P", "P", "P", "P", "P", "Al", "Al", "Al", "Al", "Al", "Al", "Al", "Al", "P", "P", "P", "P", "P", "P", "P", "P", "Al", "Al", "Al", "Al", "Al", "Al", "Al", "Al", "P", "P", "P", "P", "P", "P", "P", "P", "Al", "Al", "Al", "Al", "Al", "Al", "Al", "Al", "P", "P", "P", "P", "P", "P", "P", "P", "Al", "Al", "Al", "Al", "Al", "Al", "Al", "Al", "P", "P", "P", "P", "P", "P", "P", "P", "Al", "Al", "Al", "Al", "Al", "Al", "Al", "Al", "P", "P", "P", "P", "P", "P", "P", "P", "Al", "Al", "Al", "Al", "Al", "Al", "Al", "Al", "P", "P", "P", "P", "P", "P", "P", "P", "Ni", "Ni", "Ni", "Ni", "Ni", "Ni", "Ni", "Ni", "Ni", "Ni", "Ni", "Ni", "Ni", "Ni", "Ni", "Ni", "Ni", "Ni", "B", "B", "Ni", "Ni", "B", "B", "B", "B", "Ni", "Ni", "Ni", "Ni", "Ni", "Ni", "Ni", "Ni", "Ni", "Ni", "B", "B", "B", "B", "B", "B", "Ni", "Ni", "Ni", "Ni", "Ni", "Ni", "Ni", "Ni", "Ni", "Ni", "Ni", "Ni", "Ni", "Ni", "Ni", "Ni", "Ni", "Ni", "Ni", "Ni", "Ni", "Ni", "Ni", "Ni", "B", "B", "B", "B", "B", "B", "Ni", "Ni", "Ni", "Ni", "Ni", "Ni", "Ni", "Ni", "Ni", "Ni", "Ni", "Ni", "B", "B", "B", "B", "B", "B", "Ni", "Ni", "Ni", "Ni", "Ni", "Ni", "Ni", "Ni", "Ni", "Ni", "Ni", "Ni", "Ni", "Ni", "Ni", "Ni", "Ni", "Ni"], "cartesian_positions_angstrom": [[5.887, 7.195, -14.372], [5.923, 1.997, -14.304], [2.017, 1.127, -14.292], [2.062, 6.31, -14.257], [1.978, 11.461, -14.213], [5.881, 12.333, -14.21], [7.174, 8.682, -14.016], [3.295, 15.121, -13.989], [7.209, 3.473, -13.937], [3.31, 9.999, -13.955], [3.341, 4.815, -13.951], [7.216, 13.808, -13.909], [5.415, 9.737, -13.674], [1.562, 8.965, -13.622], [1.606, 3.884, -13.559], [5.485, 14.75, -13.555], [1.523, 14.176, -13.56], [5.411, 4.334, -13.568], [6.321, 5.892, -13.049], [4.092, 1.245, -12.961], [0.205, 1.939, -12.864], [0.147, 7.074, -12.906], [2.382, 2.292, -12.783], [4.067, 6.331, -12.751], [2.273, 12.525, -12.662], [6.177, 0.875, -12.725], [3.998, 11.464, -12.685], [2.307, 7.41, -12.642], [6.13, 11.3, -12.607], [0.111, 12.398, -12.583], [3.628, 13.984, -12.374], [7.493, 9.827, -12.378], [3.545, 8.881, -12.205], [7.507, 4.495, -12.186], [3.713, 3.745, -11.995], [5.789, 8.004, -12.007], [7.526, 15.094, -11.913], [1.931, 5.66, -11.636], [2.126, 0.613, -11.635], [1.855, 10.788, -11.576], [5.913, 2.519, -11.555], [5.679, 12.967, -11.453], [5.787, 5.758, -11.139], [1.557, 3.041, -11.121], [1.8, 13.485, -11.024], [5.567, 10.202, -11.039], [5.071, 0.156, -11.033], [1.245, 7.999, -10.969], [3.817, 1.934, -10.653], [0.045, 1.526, -10.616], [3.802, 5.405, -10.531], [0.102, 6.108, -10.472], [7.54, 13.468, -10.442], [3.572, 10.03, -10.38], [0.036, 9.737, -10.264], [3.889, 13.906, -10.244], [5.843, 1.837, -9.116], [1.954, 5.79, -9.0], [1.978, 1.906, -9.016], [5.766, 13.501, -8.87], [5.858, 5.788, -8.857], [1.888, 9.691, -8.824], [5.764, 9.724, -8.803], [1.897, 13.524, -8.758], [1.944, 3.85, -7.604], [5.836, 3.781, -7.623], [5.829, 0.01, -7.563], [1.966, 7.698, -7.544], [5.785, 7.734, -7.53], [1.93, 0.045, -7.534], [5.772, 11.622, -7.447], [1.902, 11.6, -7.437], [3.844, 11.611, -6.108], [3.891, 0.007, -6.175], [3.886, 3.859, -6.204], [3.86, 7.733, -6.138], [-0.029, 11.612, -6.107], [-0.008, 0.015, -6.155], [0.014, 3.854, -6.191], [0.018, 7.732, -6.169], [3.869, 13.542, -4.788], [3.869, 1.935, -4.788], [3.869, 5.804, -4.788], [3.869, 9.673, -4.788], [0.0, 13.542, -4.788], [0.0, 1.935, -4.788], [0.0, 5.804, -4.788], [0.0, 9.673, -4.788], [5.804, 9.673, -3.42], [5.804, 13.542, -3.42], [5.804, 1.935, -3.42], [5.804, 5.804, -3.42], [1.935, 9.673, -3.42], [1.935, 13.542, -3.42], [1.935, 1.935, -3.42], [1.935, 5.804, -3.42], [5.804, 11.608, -2.052], [5.804, 0.0, -2.052], [5.804, 3.869, -2.052], [5.804, 7.738, -2.052], [1.935, 11.608, -2.052], [1.935, 0.0, -2.052], [1.935, 3.869, -2.052], [1.935, 7.738, -2.052], [0.0, 7.738, -0.684], [0.0, 11.608, -0.684], [0.0, 0.0, -0.684], [0.0, 3.869, -0.684], [3.869, 7.738, -0.684], [3.869, 11.608, -0.684], [3.869, 0.0, -0.684], [3.869, 3.869, -0.684], [0.0, 9.673, 0.684], [0.0, 13.542, 0.684], [0.0, 1.935, 0.684], [0.0, 5.804, 0.684], [3.869, 9.673, 0.684], [3.869, 13.542, 0.684], [3.869, 1.935, 0.684], [3.869, 5.804, 0.684], [1.935, 5.804, 2.052], [1.935, 9.673, 2.052], [1.935, 13.542, 2.052], [1.935, 1.935, 2.052], [5.804, 5.804, 2.052], [5.804, 9.673, 2.052], [5.804, 13.542, 2.052], [5.804, 1.935, 2.052], [1.935, 7.738, 3.42], [1.935, 11.608, 3.42], [1.935, 0.0, 3.42], [1.935, 3.869, 3.42], [5.804, 7.738, 3.42], [5.804, 11.608, 3.42], [5.804, 0.0, 3.42], [5.804, 3.869, 3.42], [3.869, 3.869, 4.788], [3.869, 7.738, 4.788], [3.869, 11.608, 4.788], [3.869, 0.0, 4.788], [7.738, 3.869, 4.788], [7.738, 7.738, 4.788], [7.738, 11.608, 4.788], [7.738, 0.0, 4.788], [3.854, 5.811, 6.126], [3.872, 9.697, 6.172], [3.907, 13.521, 6.197], [3.868, 1.927, 6.125], [7.735, 5.812, 6.124], [7.777, 9.695, 6.199], [7.744, 13.518, 6.175], [7.725, 1.927, 6.126], [5.796, 5.81, 7.461], [1.928, 1.928, 7.462], [5.794, 1.894, 7.484], [1.922, 5.844, 7.482], [5.812, 9.752, 7.545], [1.946, 13.461, 7.548], [5.848, 13.474, 7.616], [1.98, 9.745, 7.618], [1.926, 15.454, 8.789], [5.736, 3.853, 8.774], [5.787, 7.761, 8.789], [1.864, 3.887, 8.774], [5.858, 15.47, 8.909], [1.985, 7.745, 8.906], [5.889, 11.581, 9.11], [2.028, 11.635, 9.117], [7.713, 7.758, 10.134], [3.848, 15.467, 10.141], [3.785, 3.847, 10.124], [7.654, 3.892, 10.131], [0.083, 0.132, 10.276], [3.944, 7.598, 10.276], [0.112, 11.599, 10.611], [3.994, 11.614, 10.632], [3.791, 1.947, 11.469], [7.652, 5.803, 11.463], [0.334, 2.101, 11.592], [4.198, 5.63, 11.595], [0.08, 13.78, 11.748], [3.933, 9.416, 11.756], [0.102, 9.379, 11.965], [3.973, 13.868, 11.986], [2.121, 10.519, 12.177], [5.983, 12.728, 12.181], [5.989, 2.178, 12.193], [2.113, 5.58, 12.182], [2.469, 0.193, 12.297], [6.348, 7.581, 12.288], [5.795, 10.049, 12.793], [5.89, 5.052, 12.844], [2.015, 2.719, 12.843], [1.933, 13.196, 12.81], [1.795, 8.051, 12.943], [5.663, 15.202, 12.957], [4.038, 11.907, 13.26], [0.17, 11.334, 13.256], [4.064, 6.937, 13.379], [0.195, 0.836, 13.397], [4.134, 1.762, 13.57], [0.266, 6.018, 13.561], [5.483, 3.244, 13.757], [1.61, 4.528, 13.752], [7.581, 3.45, 13.863], [3.714, 4.325, 13.852], [5.386, 8.352, 13.904], [1.514, 14.898, 13.918], [1.434, 9.792, 13.93], [5.3, 13.454, 13.938], [7.51, 13.828, 13.965], [3.642, 9.419, 13.969], [3.62, 14.572, 14.161], [7.49, 8.684, 14.151], [6.101, 11.884, 14.733], [2.231, 11.354, 14.74], [6.128, 6.757, 14.799], [2.295, 6.129, 14.801], [2.262, 1.021, 14.807], [6.164, 1.645, 14.809], [0.48, 12.28, 15.089], [4.351, 10.96, 15.097], [4.382, 5.791, 15.102], [0.519, 1.985, 15.108], [0.563, 7.128, 15.211], [4.432, 0.651, 15.222], [5.709, 4.298, 15.387], [1.846, 3.485, 15.381], [5.7, 14.608, 15.481], [1.828, 8.644, 15.478], [5.634, 9.478, 15.481], [1.764, 13.757, 15.483], [0.137, 10.466, 15.805], [0.167, 0.129, 15.804], [0.167, 5.263, 15.84], [4.011, 12.777, 15.798], [4.031, 2.515, 15.855], [4.029, 7.644, 15.793], [3.41, 10.208, 16.671], [3.381, 15.342, 16.71], [3.415, 5.048, 16.697], [7.255, 7.905, 16.704], [7.279, 13.031, 16.662], [7.281, 2.735, 16.692], [5.611, 11.274, 17.073], [5.6, 0.942, 17.077], [5.594, 6.092, 17.058], [1.744, 11.962, 17.079], [1.745, 1.708, 17.058], [1.729, 6.834, 17.073], [6.855, 9.74, 17.404], [6.856, 14.872, 17.374], [6.85, 4.581, 17.369], [2.994, 8.363, 17.37], [2.992, 13.495, 17.4], [3.001, 3.214, 17.411], [5.141, 8.698, 17.744], [5.148, 13.832, 17.736], [5.158, 3.541, 17.731], [1.283, 9.397, 17.741], [1.277, 14.53, 17.746], [1.298, 4.241, 17.718], [3.76, 11.954, 18.44], [3.773, 1.662, 18.452], [3.745, 6.818, 18.44], [7.636, 11.271, 18.436], [7.637, 0.945, 18.388], [7.62, 6.122, 18.44], [2.038, 10.925, 18.813], [2.064, 0.612, 18.75], [2.056, 5.788, 18.78], [5.911, 12.298, 18.799], [5.926, 2.0, 18.791], [5.924, 7.157, 18.772], [3.295, 9.382, 19.108], [3.307, 14.567, 19.109], [3.315, 4.263, 19.116], [7.177, 8.675, 19.12], [7.169, 13.827, 19.085], [7.19, 3.558, 19.073], [5.517, 10.453, 19.492], [5.52, 0.135, 19.486], [5.486, 5.324, 19.446], [1.645, 12.778, 19.503], [1.645, 2.449, 19.454], [1.625, 7.622, 19.496], [1.008, 10.208, 20.417], [1.018, 15.346, 20.339], [1.014, 5.1, 20.322], [4.87, 7.835, 20.332], [4.862, 13.026, 20.379], [4.881, 2.708, 20.4]]}}, {"contact_face": "(010)", "contact_strains_percent": [4.7, -3.8], "area_angstrom2": 89.8, "formula": "Al49B40Ni134P55", "electron_barrier_eV": 0.91, "hole_barrier_eV": 1.34, "interface_energy_J_per_m2": 1.0, "rough_electron_barriers_at_the_semiconductors_upper_and_lower_faces_from_the_field_in_its_middle_eV": [1.18, 0.65], "k_mesh": [4, 4, 1], "largest_force_eV_per_angstrom": 0.079, "relaxation_settled": true, "thickest_mixed_layer_angstrom": 1.9, "contact_atoms": 174, "contact_atoms_over_3.6_angstrom_from_the_semiconductors": 115, "structure_from_the_learned_potential": {"lattice_angstrom": [[3.869, 7.738, 0.0], [-7.738, 7.738, 0.0], [2.777, -3.48, 41.05]], "species": ["Ni", "Ni", "Ni", "Ni", "Ni", "Ni", "Ni", "Ni", "B", "B", "B", "Ni", "Ni", "B", "Ni", "B", "Ni", "B", "Ni", "B", "Ni", "B", "Ni", "Ni", "Ni", "Ni", "Ni", "Ni", "Ni", "Ni", "Ni", "Ni", "Ni", "Ni", "Ni", "Al", "Ni", "P", "P", "P", "P", "P", "Ni", "P", "P", "Al", "Al", "Al", "Al", "Al", "Al", "P", "P", "P", "P", "P", "P", "Al", "Al", "Al", "Al", "Al", "Al", "P", "P", "P", "P", "P", "P", "Al", "Al", "Al", "Al", "Al", "Al", "P", "P", "P", "P", "P", "P", "Al", "Al", "Al", "Al", "Al", "Al", "P", "P", "P", "P", "P", "P", "Al", "Al", "Al", "Al", "Al", "Al", "P", "P", "P", "P", "P", "P", "Al", "Al", "Al", "Al", "Al", "Al", "P", "P", "P", "P", "P", "P", "Al", "Al", "Al", "Al", "Al", "Al", "P", "P", "P", "P", "P", "P", "Al", "Al", "Al", "Al", "Ni", "Ni", "Al", "P", "Al", "P", "P", "P", "Ni", "Ni", "Ni", "P", "Ni", "Ni", "Ni", "Ni", "P", "Ni", "Ni", "Ni", "Ni", "Ni", "Ni", "Ni", "Ni", "B", "Ni", "Ni", "Ni", "Ni", "Ni", "B", "B", "B", "Ni", "Ni", "Ni", "B", "B", "B", "B", "Ni", "Ni", "Ni", "Ni", "Ni", "Ni", "Ni", "Ni", "Ni", "Ni", "Ni", "Ni", "Ni", "Ni", "Ni", "Ni", "Ni", "Ni", "Ni", "Ni", "Ni", "Ni", "Ni", "Ni", "B", "B", "B", "B", "B", "B", "B", "B", "Ni", "Ni", "Ni", "Ni", "Ni", "Ni", "Ni", "Ni", "Ni", "Ni", "Ni", "Ni", "Ni", "Ni", "Ni", "Ni", "Ni", "Ni", "Ni", "Ni", "Ni", "Ni", "Ni", "Ni", "B", "B", "B", "B", "B", "B", "B", "B", "Ni", "Ni", "Ni", "Ni", "Ni", "Ni", "Ni", "Ni", "Ni", "Ni", "Ni", "Ni", "Ni", "Ni", "Ni", "Ni", "Ni", "Ni", "Ni", "Ni", "Ni", "Ni", "Ni", "Ni", "B", "B", "B", "B", "B", "B", "B", "B", "Ni", "Ni", "Ni", "Ni", "Ni", "Ni", "Ni", "Ni"], "cartesian_positions_angstrom": [[-4.107, 9.771, -14.652], [0.596, 7.845, -14.608], [-2.255, 13.672, -14.566], [-1.288, 3.96, -14.562], [0.592, 2.274, -14.561], [2.661, 6.087, -14.572], [-2.256, 8.062, -14.566], [-4.018, 4.156, -14.496], [-5.527, 10.628, -13.595], [-0.756, 8.631, -13.436], [-1.75, 12.18, -13.418], [0.994, 4.473, -13.421], [-3.848, 12.054, -13.433], [1.115, 6.461, -13.383], [-5.894, 8.222, -13.376], [-3.576, 14.527, -13.354], [-1.934, 10.252, -13.408], [-1.028, 2.352, -13.346], [-0.957, 6.307, -13.346], [-2.506, 4.907, -13.301], [2.673, 8.123, -13.284], [-3.842, 8.227, -13.329], [-3.943, 6.249, -13.224], [0.788, 10.023, -13.21], [-4.285, 9.884, -12.273], [-1.165, 3.962, -12.13], [0.716, 2.345, -12.105], [-2.215, 13.568, -12.041], [-2.213, 8.265, -12.08], [2.528, 5.935, -12.024], [0.365, 7.841, -11.915], [-0.294, 11.781, -11.84], [-7.383, 7.68, -11.382], [-2.29, 5.94, -11.311], [-4.531, 7.716, -11.308], [-2.641, 11.344, -11.378], [-1.69, 1.736, -11.274], [0.932, 4.394, -11.284], [0.047, 9.799, -10.715], [-0.22, 6.182, -10.557], [-4.232, 5.766, -10.438], [-3.746, 13.578, -10.213], [-4.889, 11.65, -10.404], [-3.822, 9.515, -10.157], [0.114, 1.615, -10.109], [1.801, 5.845, -9.045], [-1.735, 9.605, -8.988], [-2.087, 5.815, -8.966], [1.85, 9.696, -8.946], [-5.751, 9.696, -8.748], [-1.945, 13.555, -8.698], [1.919, 3.961, -7.527], [-1.958, 3.89, -7.592], [1.903, 7.746, -7.588], [-1.91, 7.714, -7.561], [-1.911, 11.52, -7.526], [-5.782, 7.759, -7.397], [-0.042, 0.001, -6.147], [-0.03, 3.878, -6.164], [0.008, 7.724, -6.16], [0.008, 11.606, -6.15], [-3.817, 7.746, -6.123], [-3.864, 11.607, -6.158], [0.0, 1.935, -4.788], [0.0, 5.804, -4.788], [0.0, 9.673, -4.788], [-3.869, 5.804, -4.788], [-3.869, 9.673, -4.788], [-3.869, 13.542, -4.788], [-5.804, 5.804, -3.42], [-5.804, 9.673, -3.42], [1.935, 5.804, -3.42], [1.935, 9.673, -3.42], [-1.935, 5.804, -3.42], [-1.935, 9.673, -3.42], [-5.804, 7.738, -2.052], [-5.804, 11.608, -2.052], [1.935, 7.738, -2.052], [-1.935, 3.869, -2.052], [-1.935, 7.738, -2.052], [-1.935, 11.608, -2.052], [0.0, 11.608, -0.684], [-3.869, 7.738, -0.684], [-3.869, 11.608, -0.684], [0.0, 0.0, -0.684], [0.0, 3.869, -0.684], [0.0, 7.738, -0.684], [-3.869, 5.804, 0.684], [-3.869, 9.673, 0.684], [-3.869, 13.542, 0.684], [0.0, 1.935, 0.684], [0.0, 5.804, 0.684], [0.0, 9.673, 0.684], [1.935, 9.673, 2.052], [-1.935, 5.804, 2.052], [-1.935, 9.673, 2.052], [-1.935, 13.542, 2.052], [-5.804, 9.673, 2.052], [1.935, 5.804, 2.052], [-1.935, 3.869, 3.42], [-1.935, 7.738, 3.42], [-1.935, 11.608, 3.42], [-5.804, 7.738, 3.42], [-5.804, 11.608, 3.42], [1.935, 7.738, 3.42], [0.0, 0.0, 4.788], [0.0, 3.869, 4.788], [0.0, 7.738, 4.788], [-3.869, 3.869, 4.788], [-3.869, 7.738, 4.788], [-3.869, 11.608, 4.788], [0.06, 1.93, 6.138], [0.007, 5.809, 6.132], [-0.047, 9.68, 6.136], [-3.913, 5.807, 6.187], [-3.868, 9.679, 6.176], [-3.841, 13.522, 6.189], [-1.928, 1.955, 7.39], [-1.934, 5.858, 7.486], [1.934, 5.749, 7.517], [-1.956, 9.663, 7.58], [-5.771, 9.705, 7.598], [-1.948, 13.508, 7.656], [1.884, 7.768, 8.731], [-1.835, 3.88, 8.723], [-2.057, 7.734, 8.905], [-5.794, 11.623, 8.953], [-5.97, 7.768, 8.948], [-1.804, 11.525, 9.038], [-0.022, 7.792, 10.039], [-0.048, 3.772, 10.269], [-3.607, 3.626, 10.211], [-0.231, 0.353, 10.261], [-5.108, 11.774, 11.026], [-2.549, 7.512, 11.058], [-5.002, 7.606, 11.06], [-4.093, 13.67, 11.274], [-2.702, 11.499, 11.271], [1.264, 9.593, 11.615], [0.107, 5.876, 11.658], [-3.139, 5.517, 11.611], [-0.39, 2.077, 11.911], [-4.093, 9.572, 12.136], [-0.071, 7.953, 12.393], [-6.095, 10.354, 12.324], [-1.947, 3.898, 12.46], [-2.426, 13.683, 12.549], [-0.678, 12.061, 12.642], [2.035, 6.134, 12.639], [-2.339, 8.418, 12.935], [-1.545, 6.175, 13.207], [-6.319, 8.322, 13.156], [-4.076, 6.775, 13.182], [0.451, 4.358, 13.251], [-4.318, 11.973, 13.335], [2.282, 8.368, 13.419], [-2.248, 10.458, 13.484], [0.395, 10.069, 13.556], [-5.794, 6.778, 14.41], [-3.998, 14.428, 14.488], [0.665, 6.65, 14.546], [-3.952, 8.719, 14.581], [-1.126, 2.778, 14.538], [-5.958, 10.431, 14.544], [2.109, 5.288, 14.568], [-1.026, 4.729, 14.633], [0.084, 1.196, 14.572], [-3.047, 4.782, 14.638], [-1.161, 8.504, 14.728], [-2.163, 12.567, 14.689], [-0.764, 11.191, 14.727], [-3.86, 10.653, 14.75], [-2.736, 7.083, 14.789], [0.857, 8.59, 14.802], [-4.356, 6.545, 15.763], [-6.22, 8.216, 15.749], [0.624, 4.531, 15.767], [-4.357, 12.16, 15.829], [-1.365, 6.249, 15.867], [2.511, 8.443, 15.865], [-2.276, 10.374, 15.919], [0.51, 10.184, 15.938], [-2.65, 8.102, 16.689], [-0.708, 12.065, 16.673], [2.158, 6.239, 16.627], [0.284, 2.326, 16.619], [-4.613, 9.88, 16.644], [-2.74, 13.781, 16.682], [0.216, 7.914, 16.703], [-1.676, 4.03, 16.641], [-4.846, 7.744, 17.857], [-2.896, 11.635, 17.894], [0.028, 5.776, 17.881], [-1.905, 1.949, 17.908], [-2.937, 5.837, 17.875], [-0.964, 9.726, 17.933], [1.925, 3.918, 17.875], [0.004, 0.083, 17.886], [-3.009, 9.68, 17.892], [-5.001, 5.81, 17.915], [1.832, 7.746, 17.912], [-0.116, 3.836, 17.877], [-6.156, 9.223, 17.874], [-4.259, 13.074, 17.867], [-1.337, 7.222, 17.919], [-3.252, 3.426, 17.896], [-4.623, 9.86, 19.099], [-2.728, 13.742, 19.126], [0.215, 7.92, 19.122], [-1.714, 4.068, 19.108], [-2.658, 8.147, 19.131], [-0.714, 12.017, 19.137], [2.196, 6.211, 19.121], [0.265, 2.34, 19.124], [-6.244, 8.226, 19.921], [-4.325, 12.084, 19.924], [-1.415, 6.292, 19.915], [0.532, 10.162, 19.933], [-4.284, 6.511, 19.925], [-2.334, 10.38, 19.94], [0.583, 4.565, 19.931], [2.51, 8.439, 19.944], [-5.976, 10.51, 21.158], [-4.051, 14.383, 21.164], [-1.145, 8.58, 21.151], [-3.074, 4.717, 21.16], [-4.072, 8.627, 21.153], [-2.142, 12.5, 21.168], [0.762, 6.687, 21.154], [-1.167, 2.83, 21.162], [-5.874, 6.704, 21.161], [-3.927, 10.57, 21.166], [-1.024, 4.771, 21.149], [0.905, 8.637, 21.167], [-2.733, 7.158, 21.153], [-0.786, 11.046, 21.166], [2.111, 5.231, 21.163], [0.18, 1.372, 21.157], [-4.271, 6.505, 22.381], [-2.321, 10.376, 22.387], [0.567, 4.562, 22.373], [2.511, 8.448, 22.39], [-6.251, 8.228, 22.391], [-4.308, 12.091, 22.399], [-1.416, 6.283, 22.393], [0.527, 10.166, 22.405], [-2.645, 8.141, 23.176], [-0.706, 12.025, 23.206], [2.195, 6.204, 23.175], [0.257, 2.348, 23.202], [-4.626, 9.86, 23.194], [-2.701, 13.741, 23.221], [0.21, 7.931, 23.183], [-1.732, 4.062, 23.225], [-4.845, 7.74, 24.42], [-2.875, 11.617, 24.438], [0.034, 5.802, 24.406], [-1.902, 1.943, 24.461], [-2.939, 5.848, 24.446], [-0.966, 9.724, 24.429], [1.903, 3.915, 24.423], [0.013, 0.073, 24.428], [-3.014, 9.676, 24.404], [-5.002, 5.796, 24.462], [1.847, 7.746, 24.374], [-0.143, 3.856, 24.451], [-6.164, 9.224, 24.442], [-4.248, 13.045, 24.413], [-1.308, 7.258, 24.406], [-3.271, 3.406, 24.455], [-4.615, 9.878, 25.624], [-2.759, 13.734, 25.699], [0.292, 7.963, 25.606], [-1.732, 4.046, 25.692], [-2.647, 8.12, 25.613], [-0.742, 12.024, 25.691], [2.202, 6.235, 25.639], [0.272, 2.349, 25.703]]}, "structure_relaxed_in_r2scan": {"lattice_angstrom": [[3.869, 7.738, 0.0], [-7.738, 7.738, 0.0], [2.757, -3.486, 41.058]], "species": ["Ni", "Ni", "Ni", "Ni", "Ni", "Ni", "Ni", "Ni", "B", "B", "B", "Ni", "Ni", "B", "Ni", "B", "Ni", "B", "Ni", "B", "Ni", "B", "Ni", "Ni", "Ni", "Ni", "Ni", "Ni", "Ni", "Ni", "Ni", "Ni", "Ni", "Ni", "Ni", "Al", "Ni", "P", "P", "P", "P", "P", "Ni", "P", "P", "Al", "Al", "Al", "Al", "Al", "Al", "P", "P", "P", "P", "P", "P", "Al", "Al", "Al", "Al", "Al", "Al", "P", "P", "P", "P", "P", "P", "Al", "Al", "Al", "Al", "Al", "Al", "P", "P", "P", "P", "P", "P", "Al", "Al", "Al", "Al", "Al", "Al", "P", "P", "P", "P", "P", "P", "Al", "Al", "Al", "Al", "Al", "Al", "P", "P", "P", "P", "P", "P", "Al", "Al", "Al", "Al", "Al", "Al", "P", "P", "P", "P", "P", "P", "Al", "Al", "Al", "Al", "Al", "Al", "P", "P", "P", "P", "P", "P", "Al", "Al", "Al", "Al", "Ni", "Ni", "Al", "P", "Al", "P", "P", "P", "Ni", "Ni", "Ni", "P", "Ni", "Ni", "Ni", "Ni", "P", "Ni", "Ni", "Ni", "Ni", "Ni", "Ni", "Ni", "Ni", "B", "Ni", "Ni", "Ni", "Ni", "Ni", "B", "B", "B", "Ni", "Ni", "Ni", "B", "B", "B", "B", "Ni", "Ni", "Ni", "Ni", "Ni", "Ni", "Ni", "Ni", "Ni", "Ni", "Ni", "Ni", "Ni", "Ni", "Ni", "Ni", "Ni", "Ni", "Ni", "Ni", "Ni", "Ni", "Ni", "Ni", "B", "B", "B", "B", "B", "B", "B", "B", "Ni", "Ni", "Ni", "Ni", "Ni", "Ni", "Ni", "Ni", "Ni", "Ni", "Ni", "Ni", "Ni", "Ni", "Ni", "Ni", "Ni", "Ni", "Ni", "Ni", "Ni", "Ni", "Ni", "Ni", "B", "B", "B", "B", "B", "B", "B", "B", "Ni", "Ni", "Ni", "Ni", "Ni", "Ni", "Ni", "Ni", "Ni", "Ni", "Ni", "Ni", "Ni", "Ni", "Ni", "Ni", "Ni", "Ni", "Ni", "Ni", "Ni", "Ni", "Ni", "Ni", "B", "B", "B", "B", "B", "B", "B", "B", "Ni", "Ni", "Ni", "Ni", "Ni", "Ni", "Ni", "Ni"], "cartesian_positions_angstrom": [[-4.109, 9.755, -14.665], [0.622, 7.852, -14.604], [-2.237, 13.663, -14.55], [-1.279, 3.962, -14.585], [0.626, 2.263, -14.58], [2.668, 6.1, -14.577], [-2.237, 8.067, -14.579], [-4.031, 4.167, -14.526], [-5.51, 10.628, -13.584], [-0.725, 8.661, -13.442], [-1.708, 12.196, -13.381], [0.98, 4.46, -13.448], [-3.819, 12.058, -13.412], [1.097, 6.449, -13.394], [-5.9, 8.204, -13.367], [-3.571, 14.496, -13.339], [-1.927, 10.261, -13.469], [-0.984, 2.36, -13.358], [-0.988, 6.318, -13.399], [-2.516, 4.886, -13.324], [2.695, 8.135, -13.283], [-3.836, 8.207, -13.34], [-3.958, 6.226, -13.229], [0.834, 10.058, -13.28], [-4.26, 9.872, -12.292], [-1.177, 3.961, -12.16], [0.714, 2.347, -12.104], [-2.224, 13.542, -11.982], [-2.2, 8.296, -12.116], [2.524, 5.928, -12.062], [0.358, 7.83, -11.929], [-0.23, 11.789, -11.832], [-7.41, 7.681, -11.389], [-2.222, 5.971, -11.33], [-4.507, 7.718, -11.32], [-2.532, 11.251, -11.404], [-1.722, 1.765, -11.286], [0.962, 4.385, -11.306], [0.013, 9.772, -10.683], [-0.146, 6.151, -10.532], [-4.162, 5.781, -10.429], [-3.821, 13.628, -10.176], [-4.801, 11.629, -10.546], [-3.803, 9.515, -10.148], [0.071, 1.6, -10.098], [1.821, 5.843, -8.971], [-1.736, 9.614, -8.959], [-2.049, 5.804, -8.964], [1.82, 9.684, -8.925], [-5.755, 9.704, -8.791], [-1.94, 13.572, -8.749], [1.903, 3.94, -7.511], [-1.955, 3.886, -7.583], [1.887, 7.752, -7.551], [-1.917, 7.709, -7.562], [-1.914, 11.547, -7.539], [-5.791, 7.767, -7.432], [-0.037, 0.003, -6.153], [-0.03, 3.873, -6.156], [-0.009, 7.725, -6.151], [0.003, 11.61, -6.157], [-3.834, 7.744, -6.137], [-3.868, 11.608, -6.165], [0.0, 1.935, -4.788], [0.0, 5.804, -4.788], [0.0, 9.673, -4.788], [-3.869, 5.804, -4.788], [-3.869, 9.673, -4.788], [-3.869, 13.542, -4.788], [-5.804, 5.804, -3.42], [-5.804, 9.673, -3.42], [1.935, 5.804, -3.42], [1.935, 9.673, -3.42], [-1.935, 5.804, -3.42], [-1.935, 9.673, -3.42], [-5.804, 7.738, -2.052], [-5.804, 11.608, -2.052], [1.935, 7.738, -2.052], [-1.935, 3.869, -2.052], [-1.935, 7.738, -2.052], [-1.935, 11.608, -2.052], [0.0, 11.608, -0.684], [-3.869, 7.738, -0.684], [-3.869, 11.608, -0.684], [0.0, 0.0, -0.684], [0.0, 3.869, -0.684], [0.0, 7.738, -0.684], [-3.869, 5.804, 0.684], [-3.869, 9.673, 0.684], [-3.869, 13.542, 0.684], [0.0, 1.935, 0.684], [0.0, 5.804, 0.684], [0.0, 9.673, 0.684], [1.935, 9.673, 2.052], [-1.935, 5.804, 2.052], [-1.935, 9.673, 2.052], [-1.935, 13.542, 2.052], [-5.804, 9.673, 2.052], [1.935, 5.804, 2.052], [-1.935, 3.869, 3.42], [-1.935, 7.738, 3.42], [-1.935, 11.608, 3.42], [-5.804, 7.738, 3.42], [-5.804, 11.608, 3.42], [1.935, 7.738, 3.42], [0.0, 0.0, 4.788], [0.0, 3.869, 4.788], [0.0, 7.738, 4.788], [-3.869, 3.869, 4.788], [-3.869, 7.738, 4.788], [-3.869, 11.608, 4.788], [0.064, 1.934, 6.139], [0.004, 5.809, 6.135], [-0.053, 9.681, 6.133], [-3.917, 5.807, 6.186], [-3.873, 9.68, 6.173], [-3.841, 13.523, 6.183], [-1.931, 1.967, 7.382], [-1.938, 5.854, 7.49], [1.937, 5.759, 7.518], [-1.962, 9.67, 7.576], [-5.768, 9.704, 7.608], [-1.952, 13.513, 7.657], [1.874, 7.784, 8.719], [-1.839, 3.88, 8.743], [-2.055, 7.742, 8.906], [-5.805, 11.632, 8.954], [-5.984, 7.77, 8.954], [-1.806, 11.524, 9.038], [-0.027, 7.802, 10.025], [-0.04, 3.8, 10.27], [-3.625, 3.634, 10.206], [-0.249, 0.365, 10.244], [-5.1, 11.777, 11.033], [-2.602, 7.504, 11.048], [-5.042, 7.587, 11.078], [-4.08, 13.684, 11.239], [-2.715, 11.506, 11.251], [1.273, 9.593, 11.591], [0.141, 5.894, 11.65], [-3.133, 5.524, 11.618], [-0.4, 2.075, 11.898], [-4.092, 9.562, 12.171], [-0.028, 7.948, 12.405], [-6.104, 10.326, 12.28], [-1.955, 3.895, 12.419], [-2.454, 13.667, 12.583], [-0.669, 12.057, 12.624], [2.067, 6.137, 12.654], [-2.308, 8.422, 12.913], [-1.552, 6.196, 13.189], [-6.335, 8.313, 13.176], [-4.074, 6.777, 13.184], [0.422, 4.362, 13.21], [-4.273, 12.007, 13.326], [2.296, 8.375, 13.42], [-2.24, 10.467, 13.466], [0.423, 10.081, 13.548], [-5.787, 6.782, 14.418], [-4.014, 14.42, 14.517], [0.665, 6.626, 14.548], [-3.971, 8.712, 14.59], [-1.152, 2.782, 14.552], [-5.964, 10.455, 14.512], [2.093, 5.229, 14.545], [-1.034, 4.734, 14.602], [0.081, 1.205, 14.574], [-3.072, 4.771, 14.624], [-1.157, 8.541, 14.723], [-2.138, 12.564, 14.683], [-0.766, 11.158, 14.737], [-3.87, 10.646, 14.715], [-2.726, 7.111, 14.772], [0.861, 8.572, 14.772], [-4.337, 6.538, 15.766], [-6.229, 8.214, 15.758], [0.6, 4.526, 15.762], [-4.362, 12.139, 15.822], [-1.381, 6.242, 15.845], [2.509, 8.43, 15.864], [-2.299, 10.388, 15.913], [0.516, 10.158, 15.934], [-2.637, 8.107, 16.684], [-0.68, 12.051, 16.672], [2.166, 6.227, 16.627], [0.29, 2.325, 16.613], [-4.622, 9.874, 16.645], [-2.718, 13.766, 16.675], [0.216, 7.899, 16.693], [-1.69, 4.033, 16.641], [-4.828, 7.74, 17.858], [-2.882, 11.636, 17.892], [0.036, 5.775, 17.876], [-1.883, 1.945, 17.903], [-2.919, 5.838, 17.874], [-0.958, 9.709, 17.922], [1.935, 3.917, 17.871], [0.013, 0.065, 17.88], [-3.017, 9.677, 17.884], [-4.988, 5.803, 17.902], [1.83, 7.739, 17.906], [-0.114, 3.832, 17.861], [-6.153, 9.215, 17.865], [-4.246, 13.079, 17.861], [-1.332, 7.23, 17.914], [-3.247, 3.408, 17.904], [-4.624, 9.851, 19.1], [-2.713, 13.731, 19.122], [0.217, 7.905, 19.12], [-1.707, 4.056, 19.103], [-2.647, 8.15, 19.13], [-0.704, 12.019, 19.134], [2.212, 6.213, 19.118], [0.284, 2.345, 19.119], [-6.258, 8.215, 19.915], [-4.335, 12.076, 19.919], [-1.431, 6.281, 19.913], [0.52, 10.152, 19.924], [-4.28, 6.51, 19.926], [-2.339, 10.381, 19.933], [0.579, 4.569, 19.929], [2.505, 8.442, 19.938], [-5.99, 10.509, 21.158], [-4.06, 14.386, 21.159], [-1.157, 8.581, 21.146], [-3.086, 4.712, 21.158], [-4.085, 8.621, 21.152], [-2.155, 12.492, 21.159], [0.748, 6.68, 21.155], [-1.174, 2.827, 21.155], [-5.874, 6.7, 21.159], [-3.933, 10.565, 21.156], [-1.027, 4.769, 21.15], [0.9, 8.632, 21.159], [-2.736, 7.156, 21.155], [-0.793, 11.039, 21.158], [2.109, 5.23, 21.157], [0.175, 1.364, 21.153], [-4.274, 6.508, 22.38], [-2.329, 10.38, 22.382], [0.565, 4.566, 22.374], [2.502, 8.457, 22.386], [-6.267, 8.216, 22.392], [-4.324, 12.077, 22.396], [-1.43, 6.274, 22.393], [0.511, 10.158, 22.397], [-2.633, 8.145, 23.178], [-0.696, 12.028, 23.2], [2.216, 6.213, 23.164], [0.265, 2.348, 23.2], [-4.626, 9.851, 23.189], [-2.691, 13.725, 23.212], [0.212, 7.926, 23.175], [-1.723, 4.047, 23.221], [-4.815, 7.744, 24.421], [-2.868, 11.61, 24.435], [0.054, 5.809, 24.405], [-1.905, 1.936, 24.459], [-2.917, 5.834, 24.44], [-0.958, 9.732, 24.423], [1.916, 3.916, 24.426], [0.018, 0.056, 24.424], [-3.016, 9.667, 24.407], [-4.989, 5.793, 24.46], [1.838, 7.737, 24.376], [-0.14, 3.859, 24.447], [-6.164, 9.21, 24.437], [-4.236, 13.045, 24.403], [-1.308, 7.246, 24.396], [-3.266, 3.407, 24.448], [-4.612, 9.88, 25.619], [-2.741, 13.721, 25.683], [0.267, 7.97, 25.594], [-1.733, 4.028, 25.696], [-2.611, 8.126, 25.629], [-0.724, 12.01, 25.686], [2.218, 6.228, 25.625], [0.265, 2.347, 25.689]]}}, {"contact_face": "(010)", "contact_strains_percent": [6.5, -5.5], "area_angstrom2": 89.8, "formula": "Al49B32Ni110P55", "electron_barrier_eV": 0.74, "hole_barrier_eV": 1.52, "interface_energy_J_per_m2": 1.04, "rough_electron_barriers_at_the_semiconductors_upper_and_lower_faces_from_the_field_in_its_middle_eV": [0.86, 0.61], "depth_of_the_deepest_atom_whose_bonding_differs_from_the_bulks_angstrom": 4.0, "k_mesh": [6, 2, 1], "largest_force_eV_per_angstrom": 0.064, "relaxation_settled": true, "thickest_mixed_layer_angstrom": 1.7, "contact_atoms": 142, "contact_atoms_over_3.6_angstrom_from_the_semiconductors": 81, "structure_from_the_learned_potential": {"lattice_angstrom": [[3.869, 3.869, 0.0], [-11.608, 11.608, 0.0], [5.304, -1.485, 37.62]], "species": ["Ni", "Ni", "Ni", "Ni", "Ni", "Ni", "Ni", "Ni", "B", "Ni", "B", "B", "B", "B", "B", "Ni", "B", "Ni", "Ni", "Ni", "Ni", "Ni", "B", "Ni", "Ni", "Ni", "Ni", "Ni", "Ni", "Ni", "Ni", "Ni", "Ni", "Ni", "Ni", "Ni", "Al", "Ni", "P", "P", "P", "P", "P", "P", "Ni", "Al", "Al", "Al", "Al", "Al", "Al", "P", "P", "P", "P", "P", "P", "Al", "Al", "Al", "Al", "Al", "Al", "P", "P", "P", "P", "P", "P", "Al", "Al", "Al", "Al", "Al", "Al", "P", "P", "P", "P", "P", "P", "Al", "Al", "Al", "Al", "Al", "Al", "P", "P", "P", "P", "P", "P", "Al", "Al", "Al", "Al", "Al", "Al", "P", "P", "P", "P", "P", "P", "Al", "Al", "Al", "Al", "Al", "Al", "P", "P", "P", "P", "P", "P", "Al", "Al", "Al", "Al", "Al", "Al", "P", "P", "P", "P", "P", "P", "Al", "Al", "Al", "Al", "Al", "Ni", "Al", "P", "P", "P", "P", "P", "Ni", "P", "Ni", "P", "Ni", "Ni", "Ni", "Ni", "Ni", "Ni", "Ni", "Ni", "Ni", "Ni", "Ni", "Ni", "Ni", "B", "Ni", "B", "Ni", "Ni", "Ni", "Ni", "Ni", "Ni", "B", "Ni", "B", "B", "B", "B", "B", "Ni", "Ni", "Ni", "Ni", "Ni", "Ni", "Ni", "Ni", "Ni", "Ni", "Ni", "Ni", "Ni", "Ni", "Ni", "Ni", "Ni", "Ni", "Ni", "Ni", "Ni", "Ni", "Ni", "Ni", "B", "B", "B", "B", "B", "B", "B", "B", "Ni", "Ni", "Ni", "Ni", "Ni", "Ni", "Ni", "Ni", "Ni", "Ni", "Ni", "Ni", "Ni", "Ni", "Ni", "Ni", "Ni", "Ni", "Ni", "Ni", "B", "B", "B", "B", "Ni", "Ni", "Ni", "Ni", "B", "B", "B", "B", "Ni", "Ni", "Ni", "Ni", "Ni", "Ni", "Ni", "Ni"], "cartesian_positions_angstrom": [[-2.665, 5.901, -14.419], [-7.282, 14.197, -14.393], [0.16, 2.874, -14.474], [-4.273, 11.407, -14.302], [-8.447, 11.733, -14.328], [1.543, 5.602, -14.375], [-5.666, 8.757, -14.262], [-1.459, 8.346, -14.245], [-3.612, 4.484, -13.305], [-1.718, 3.898, -13.452], [0.274, 4.477, -13.344], [-9.516, 10.409, -13.28], [-2.812, 7.487, -13.13], [-6.497, 7.368, -13.098], [-5.605, 10.429, -13.116], [2.184, 3.578, -13.201], [-8.596, 13.313, -13.141], [-3.553, 9.405, -13.099], [-6.339, 12.297, -13.124], [-10.447, 12.463, -13.159], [-4.639, 6.588, -13.112], [-0.472, 6.31, -13.088], [-0.734, 1.475, -13.259], [-7.607, 9.711, -13.058], [-7.192, 14.258, -11.968], [-2.608, 5.727, -11.93], [-0.073, 2.916, -12.041], [-4.204, 11.496, -11.794], [-5.747, 8.84, -11.736], [-8.709, 11.433, -11.719], [-0.948, 8.198, -11.634], [0.93, 4.939, -11.298], [-3.497, 7.87, -11.213], [-0.599, 0.69, -11.272], [-6.077, 6.385, -11.166], [2.174, 2.177, -11.189], [-2.502, 3.351, -11.383], [-6.433, 11.091, -10.949], [-0.769, 6.141, -10.72], [-7.896, 9.526, -10.664], [-4.175, 9.782, -10.37], [-7.578, 12.936, -10.314], [-4.135, 6.01, -10.298], [0.312, 2.199, -10.036], [-0.882, 4.07, -9.766], [1.981, 5.524, -9.199], [-5.726, 13.457, -8.955], [-6.021, 9.724, -8.902], [-2.214, 9.733, -8.849], [-2.27, 5.874, -8.823], [-9.353, 13.499, -8.746], [-1.929, 3.765, -7.669], [-5.882, 7.79, -7.522], [-2.003, 7.791, -7.512], [-9.636, 11.519, -7.539], [2.016, 3.875, -7.482], [-5.805, 11.603, -7.476], [-3.899, 11.609, -6.114], [-7.733, 11.6, -6.134], [-3.872, 3.866, -6.199], [-3.934, 7.754, -6.138], [0.059, 0.005, -6.13], [-0.004, 3.854, -6.193], [-7.738, 9.673, -4.788], [-7.738, 13.542, -4.788], [-3.869, 5.804, -4.788], [-3.869, 9.673, -4.788], [0.0, 1.935, -4.788], [0.0, 5.804, -4.788], [-1.935, 9.673, -3.42], [-5.804, 9.673, -3.42], [1.935, 5.804, -3.42], [-1.935, 5.804, -3.42], [-5.804, 13.542, -3.42], [-9.673, 13.542, -3.42], [-5.804, 7.738, -2.052], [-5.804, 11.608, -2.052], [-1.935, 3.869, -2.052], [-1.935, 7.738, -2.052], [-9.673, 11.608, -2.052], [1.935, 3.869, -2.052], [-3.869, 3.869, -0.684], [-3.869, 7.738, -0.684], [0.0, 0.0, -0.684], [0.0, 3.869, -0.684], [-7.738, 7.738, -0.684], [-7.738, 11.608, -0.684], [-3.869, 5.804, 0.684], [-3.869, 9.673, 0.684], [0.0, 1.935, 0.684], [0.0, 5.804, 0.684], [-7.738, 9.673, 0.684], [-7.738, 13.542, 0.684], [1.935, 5.804, 2.052], [-1.935, 5.804, 2.052], [-5.804, 13.542, 2.052], [1.935, 1.935, 2.052], [-5.804, 5.804, 2.052], [-5.804, 9.673, 2.052], [-1.935, 3.869, 3.42], [-1.935, 7.738, 3.42], [-9.673, 11.608, 3.42], [1.935, 3.869, 3.42], [-5.804, 7.738, 3.42], [-5.804, 11.608, 3.42], [0.0, 0.0, 4.788], [0.0, 3.869, 4.788], [-7.738, 7.738, 4.788], [-7.738, 11.608, 4.788], [-3.869, 3.869, 4.788], [-3.869, 7.738, 4.788], [-0.019, 1.926, 6.134], [-0.021, 5.808, 6.144], [-7.714, 9.668, 6.165], [-7.704, 13.531, 6.144], [-3.901, 5.808, 6.192], [-3.866, 9.692, 6.208], [-9.666, 13.5, 7.43], [1.909, 5.785, 7.478], [-1.944, 5.814, 7.518], [-5.77, 13.476, 7.522], [-5.809, 9.698, 7.597], [-5.817, 5.895, 7.642], [1.921, 3.809, 8.794], [-9.664, 11.58, 8.8], [-1.833, 3.84, 8.856], [-1.906, 7.739, 8.879], [-5.814, 7.848, 9.041], [-5.838, 11.623, 9.026], [-3.785, 4.054, 10.125], [-7.751, 15.364, 10.105], [0.073, 3.645, 10.247], [-7.831, 11.7, 10.288], [-7.749, 7.819, 10.418], [-4.989, 8.126, 11.104], [-2.506, 8.012, 11.178], [-4.511, 6.022, 11.377], [-8.157, 9.79, 11.797], [-7.991, 13.755, 11.838], [0.592, 5.296, 11.889], [0.403, 1.406, 11.867], [-2.743, 10.347, 12.084], [-2.231, 4.207, 12.324], [-0.409, 7.25, 12.347], [-4.806, 9.932, 12.33], [-8.566, 11.772, 12.555], [-0.184, 3.304, 12.59], [2.448, 4.346, 12.61], [-6.148, 12.974, 12.661], [-2.791, 6.214, 12.733], [-6.612, 10.566, 13.288], [-3.72, 8.278, 13.355], [1.925, 2.092, 13.35], [-7.848, 8.235, 13.352], [-10.876, 11.307, 13.385], [-5.014, 5.388, 13.473], [-2.308, 2.468, 13.623], [-0.773, 5.287, 13.67], [-3.748, 6.475, 14.634], [-8.786, 10.24, 14.584], [-5.725, 12.176, 14.585], [-5.872, 7.388, 14.611], [-2.956, 4.56, 14.698], [-0.183, 1.625, 14.662], [-4.681, 10.067, 14.648], [-7.614, 12.98, 14.631], [-1.829, 7.265, 14.746], [2.97, 3.514, 14.686], [1.081, 4.169, 14.746], [-9.47, 12.129, 14.695], [-0.867, 3.519, 14.827], [-2.756, 9.333, 14.799], [-6.654, 9.219, 14.79], [0.039, 6.592, 14.959], [-6.659, 10.915, 15.822], [2.019, 2.164, 15.858], [-10.877, 11.254, 15.855], [-3.808, 8.011, 15.902], [-8.019, 8.284, 15.865], [-4.989, 5.511, 15.929], [-2.17, 2.551, 16.017], [-0.846, 5.125, 16.04], [-6.132, 13.095, 16.665], [2.572, 4.361, 16.732], [-0.329, 7.332, 16.814], [-3.188, 10.183, 16.712], [-8.683, 11.76, 16.669], [0.028, 3.071, 16.758], [-2.853, 6.036, 16.789], [-5.834, 8.86, 16.706], [0.853, 1.11, 17.926], [-2.066, 4.04, 18.024], [-4.938, 6.942, 17.974], [-7.869, 9.816, 17.906], [-8.088, 13.912, 17.902], [0.626, 5.204, 18.018], [-2.283, 8.157, 17.978], [-5.185, 10.986, 17.906], [-10.018, 10.834, 17.906], [-1.33, 2.139, 17.975], [-4.195, 5.074, 18.019], [-7.14, 7.937, 17.945], [-7.057, 11.743, 17.89], [1.64, 3.05, 17.972], [-1.25, 5.959, 18.026], [-4.175, 8.884, 17.932], [-8.674, 11.789, 19.122], [0.001, 3.075, 19.192], [-2.868, 6.019, 19.234], [-5.786, 8.878, 19.164], [-6.13, 13.078, 19.121], [2.601, 4.396, 19.182], [-0.328, 7.297, 19.238], [-3.208, 10.192, 19.168], [2.039, 2.206, 19.942], [-0.864, 5.102, 20.048], [-3.754, 8.027, 20.019], [-6.666, 10.896, 19.942], [-10.855, 11.245, 19.939], [-2.182, 2.534, 20.039], [-5.056, 5.451, 20.02], [-7.982, 8.327, 19.94], [-7.606, 13.014, 21.164], [1.094, 4.26, 21.229], [-1.796, 7.194, 21.269], [-4.702, 10.068, 21.203], [-9.475, 12.185, 21.123], [-0.849, 3.478, 21.262], [-3.722, 6.406, 21.251], [-6.644, 9.26, 21.155], [-8.794, 10.285, 21.164], [-0.116, 1.61, 21.194], [-2.991, 4.513, 21.273], [-5.87, 7.402, 21.209], [3.0, 3.526, 21.185], [0.067, 6.443, 21.27], [-2.8, 9.36, 21.24], [-5.738, 12.216, 21.16], [1.977, 2.199, 22.372], [-0.841, 5.071, 22.505], [-3.746, 8.057, 22.47], [-6.693, 10.847, 22.381], [-10.775, 11.295, 22.352], [-2.202, 2.549, 22.492], [-5.027, 5.448, 22.48], [-7.981, 8.306, 22.374]]}, "structure_relaxed_in_r2scan": {"lattice_angstrom": [[3.869, 3.869, 0.0], [-11.608, 11.608, 0.0], [5.287, -1.502, 37.641]], "species": ["Ni", "Ni", "Ni", "Ni", "Ni", "Ni", "Ni", "Ni", "B", "Ni", "B", "B", "B", "B", "B", "Ni", "B", "Ni", "Ni", "Ni", "Ni", "Ni", "B", "Ni", "Ni", "Ni", "Ni", "Ni", "Ni", "Ni", "Ni", "Ni", "Ni", "Ni", "Ni", "Ni", "Al", "Ni", "P", "P", "P", "P", "P", "P", "Ni", "Al", "Al", "Al", "Al", "Al", "Al", "P", "P", "P", "P", "P", "P", "Al", "Al", "Al", "Al", "Al", "Al", "P", "P", "P", "P", "P", "P", "Al", "Al", "Al", "Al", "Al", "Al", "P", "P", "P", "P", "P", "P", "Al", "Al", "Al", "Al", "Al", "Al", "P", "P", "P", "P", "P", "P", "Al", "Al", "Al", "Al", "Al", "Al", "P", "P", "P", "P", "P", "P", "Al", "Al", "Al", "Al", "Al", "Al", "P", "P", "P", "P", "P", "P", "Al", "Al", "Al", "Al", "Al", "Al", "P", "P", "P", "P", "P", "P", "Al", "Al", "Al", "Al", "Al", "Ni", "Al", "P", "P", "P", "P", "P", "Ni", "P", "Ni", "P", "Ni", "Ni", "Ni", "Ni", "Ni", "Ni", "Ni", "Ni", "Ni", "Ni", "Ni", "Ni", "Ni", "B", "Ni", "B", "Ni", "Ni", "Ni", "Ni", "Ni", "Ni", "B", "Ni", "B", "B", "B", "B", "B", "Ni", "Ni", "Ni", "Ni", "Ni", "Ni", "Ni", "Ni", "Ni", "Ni", "Ni", "Ni", "Ni", "Ni", "Ni", "Ni", "Ni", "Ni", "Ni", "Ni", "Ni", "Ni", "Ni", "Ni", "B", "B", "B", "B", "B", "B", "B", "B", "Ni", "Ni", "Ni", "Ni", "Ni", "Ni", "Ni", "Ni", "Ni", "Ni", "Ni", "Ni", "Ni", "Ni", "Ni", "Ni", "Ni", "Ni", "Ni", "Ni", "B", "B", "B", "B", "Ni", "Ni", "Ni", "Ni", "B", "B", "B", "B", "Ni", "Ni", "Ni", "Ni", "Ni", "Ni", "Ni", "Ni"], "cartesian_positions_angstrom": [[-2.646, 5.912, -14.412], [-7.279, 14.207, -14.387], [0.172, 2.892, -14.49], [-4.272, 11.407, -14.29], [-8.436, 11.748, -14.343], [1.564, 5.626, -14.379], [-5.653, 8.769, -14.256], [-1.459, 8.343, -14.258], [-3.61, 4.479, -13.301], [-1.694, 3.919, -13.458], [0.32, 4.476, -13.324], [-9.5, 10.429, -13.283], [-2.762, 7.47, -13.075], [-6.489, 7.362, -13.094], [-5.604, 10.433, -13.083], [2.197, 3.572, -13.23], [-8.56, 13.308, -13.106], [-3.553, 9.392, -13.108], [-6.348, 12.311, -13.132], [-10.42, 12.468, -13.176], [-4.625, 6.569, -13.141], [-0.487, 6.281, -13.074], [-0.713, 1.46, -13.269], [-7.604, 9.705, -13.076], [-7.159, 14.281, -11.959], [-2.632, 5.688, -11.891], [-0.052, 2.9, -12.061], [-4.208, 11.497, -11.809], [-5.782, 8.808, -11.715], [-8.702, 11.421, -11.71], [-0.964, 8.187, -11.658], [0.894, 4.894, -11.237], [-3.532, 7.866, -11.214], [-0.611, 0.709, -11.306], [-6.067, 6.372, -11.186], [2.2, 2.206, -11.186], [-2.509, 3.298, -11.422], [-6.425, 11.054, -10.986], [-0.773, 6.143, -10.703], [-7.925, 9.528, -10.659], [-4.194, 9.805, -10.391], [-7.56, 12.922, -10.326], [-4.146, 5.988, -10.279], [0.32, 2.205, -10.048], [-0.945, 4.026, -9.768], [2.001, 5.534, -9.187], [-5.735, 13.451, -8.94], [-6.035, 9.733, -8.903], [-2.246, 9.721, -8.848], [-2.277, 5.9, -8.838], [-9.342, 13.494, -8.748], [-1.936, 3.788, -7.678], [-5.889, 7.789, -7.531], [-2.017, 7.795, -7.498], [-9.632, 11.518, -7.533], [2.016, 3.87, -7.486], [-5.806, 11.6, -7.468], [-3.897, 11.607, -6.119], [-7.733, 11.601, -6.132], [-3.875, 3.868, -6.211], [-3.946, 7.75, -6.142], [0.058, 0.008, -6.134], [-0.003, 3.859, -6.202], [-7.738, 9.673, -4.788], [-7.738, 13.542, -4.788], [-3.869, 5.804, -4.788], [-3.869, 9.673, -4.788], [0.0, 1.935, -4.788], [0.0, 5.804, -4.788], [-1.935, 9.673, -3.42], [-5.804, 9.673, -3.42], [1.935, 5.804, -3.42], [-1.935, 5.804, -3.42], [-5.804, 13.542, -3.42], [-9.673, 13.542, -3.42], [-5.804, 7.738, -2.052], [-5.804, 11.608, -2.052], [-1.935, 3.869, -2.052], [-1.935, 7.738, -2.052], [-9.673, 11.608, -2.052], [1.935, 3.869, -2.052], [-3.869, 3.869, -0.684], [-3.869, 7.738, -0.684], [0.0, 0.0, -0.684], [0.0, 3.869, -0.684], [-7.738, 7.738, -0.684], [-7.738, 11.608, -0.684], [-3.869, 5.804, 0.684], [-3.869, 9.673, 0.684], [0.0, 1.935, 0.684], [0.0, 5.804, 0.684], [-7.738, 9.673, 0.684], [-7.738, 13.542, 0.684], [1.935, 5.804, 2.052], [-1.935, 5.804, 2.052], [-5.804, 13.542, 2.052], [1.935, 1.935, 2.052], [-5.804, 5.804, 2.052], [-5.804, 9.673, 2.052], [-1.935, 3.869, 3.42], [-1.935, 7.738, 3.42], [-9.673, 11.608, 3.42], [1.935, 3.869, 3.42], [-5.804, 7.738, 3.42], [-5.804, 11.608, 3.42], [0.0, 0.0, 4.788], [0.0, 3.869, 4.788], [-7.738, 7.738, 4.788], [-7.738, 11.608, 4.788], [-3.869, 3.869, 4.788], [-3.869, 7.738, 4.788], [-0.019, 1.927, 6.135], [-0.021, 5.808, 6.139], [-7.713, 9.672, 6.157], [-7.705, 13.53, 6.141], [-3.896, 5.812, 6.181], [-3.857, 9.695, 6.192], [-9.666, 13.499, 7.44], [1.904, 5.789, 7.483], [-1.943, 5.824, 7.521], [-5.769, 13.48, 7.521], [-5.798, 9.716, 7.578], [-5.808, 5.895, 7.633], [1.92, 3.813, 8.798], [-9.662, 11.576, 8.805], [-1.844, 3.852, 8.851], [-1.89, 7.748, 8.884], [-5.806, 7.862, 9.002], [-5.824, 11.627, 9.019], [-3.781, 4.103, 10.129], [-7.75, 15.368, 10.1], [0.056, 3.661, 10.227], [-7.82, 11.69, 10.277], [-7.724, 7.846, 10.391], [-4.991, 8.172, 11.077], [-2.507, 8.025, 11.181], [-4.512, 6.062, 11.344], [-8.156, 9.778, 11.788], [-8.01, 13.756, 11.823], [0.59, 5.277, 11.882], [0.388, 1.412, 11.845], [-2.748, 10.362, 12.058], [-2.257, 4.195, 12.346], [-0.413, 7.212, 12.32], [-4.803, 9.939, 12.335], [-8.548, 11.764, 12.548], [-0.216, 3.304, 12.569], [2.45, 4.356, 12.624], [-6.157, 12.991, 12.666], [-2.788, 6.22, 12.715], [-6.61, 10.582, 13.3], [-3.739, 8.264, 13.365], [1.929, 2.102, 13.341], [-7.846, 8.234, 13.338], [-10.857, 11.328, 13.366], [-5.027, 5.373, 13.439], [-2.318, 2.444, 13.645], [-0.762, 5.288, 13.676], [-3.76, 6.466, 14.601], [-8.768, 10.24, 14.6], [-5.72, 12.175, 14.567], [-5.875, 7.383, 14.629], [-2.948, 4.566, 14.703], [-0.17, 1.631, 14.669], [-4.679, 10.071, 14.65], [-7.608, 12.999, 14.642], [-1.846, 7.26, 14.748], [2.971, 3.498, 14.645], [1.081, 4.154, 14.757], [-9.469, 12.13, 14.668], [-0.889, 3.526, 14.799], [-2.75, 9.309, 14.789], [-6.662, 9.224, 14.779], [0.032, 6.599, 14.955], [-6.651, 10.923, 15.826], [2.018, 2.156, 15.856], [-10.884, 11.264, 15.843], [-3.817, 7.998, 15.903], [-8.021, 8.28, 15.866], [-4.991, 5.503, 15.912], [-2.173, 2.552, 16.028], [-0.847, 5.126, 16.047], [-6.143, 13.101, 16.668], [2.559, 4.35, 16.735], [-0.33, 7.33, 16.82], [-3.201, 10.168, 16.71], [-8.693, 11.74, 16.667], [0.023, 3.063, 16.762], [-2.866, 6.011, 16.8], [-5.841, 8.856, 16.703], [0.841, 1.097, 17.925], [-2.071, 4.026, 18.036], [-4.953, 6.925, 17.971], [-7.88, 9.799, 17.908], [-8.106, 13.898, 17.906], [0.61, 5.2, 18.029], [-2.298, 8.136, 17.979], [-5.199, 10.975, 17.906], [-10.032, 10.829, 17.908], [-1.334, 2.126, 17.978], [-4.209, 5.063, 18.029], [-7.141, 7.919, 17.944], [-7.07, 11.74, 17.886], [1.628, 3.043, 17.98], [-1.264, 5.963, 18.034], [-4.185, 8.871, 17.931], [-8.682, 11.782, 19.122], [-0.005, 3.066, 19.196], [-2.877, 6.003, 19.247], [-5.791, 8.862, 19.164], [-6.141, 13.075, 19.122], [2.587, 4.39, 19.188], [-0.34, 7.294, 19.249], [-3.221, 10.184, 19.172], [2.036, 2.208, 19.954], [-0.861, 5.098, 20.058], [-3.748, 8.023, 20.028], [-6.665, 10.894, 19.941], [-10.861, 11.251, 19.949], [-2.181, 2.543, 20.053], [-5.062, 5.456, 20.032], [-7.985, 8.329, 19.941], [-7.605, 13.018, 21.168], [1.108, 4.279, 21.242], [-1.788, 7.193, 21.288], [-4.706, 10.067, 21.204], [-9.485, 12.194, 21.13], [-0.846, 3.479, 21.284], [-3.724, 6.408, 21.268], [-6.651, 9.262, 21.159], [-8.788, 10.296, 21.173], [-0.114, 1.61, 21.205], [-2.988, 4.52, 21.293], [-5.868, 7.412, 21.219], [3.003, 3.521, 21.198], [0.071, 6.438, 21.278], [-2.798, 9.357, 21.252], [-5.735, 12.216, 21.16], [1.965, 2.202, 22.391], [-0.844, 5.074, 22.516], [-3.746, 8.056, 22.481], [-6.687, 10.85, 22.385], [-10.772, 11.299, 22.372], [-2.212, 2.547, 22.509], [-5.033, 5.446, 22.493], [-7.986, 8.301, 22.374]]}}, {"contact_face": "(110)", "contact_strains_percent": [3.8, -0.3], "area_angstrom2": 74.9, "formula": "Al40B28Ni94P45", "electron_barrier_eV": 0.72, "hole_barrier_eV": 1.53, "interface_energy_J_per_m2": 1.21, "rough_electron_barriers_at_the_semiconductors_upper_and_lower_faces_from_the_field_in_its_middle_eV": [0.94, 0.51], "depth_of_the_deepest_atom_whose_bonding_differs_from_the_bulks_angstrom": 4.1, "k_mesh": [4, 4, 1], "largest_force_eV_per_angstrom": 0.032, "relaxation_settled": true, "thickest_mixed_layer_angstrom": 1.7, "contact_atoms": 122, "contact_atoms_over_3.6_angstrom_from_the_semiconductors": 70, "structure_from_the_learned_potential": {"lattice_angstrom": [[3.869, 7.738, 0.0], [-7.738, 3.869, 0.0], [2.815, 0.542, 38.117]], "species": ["B", "Ni", "Ni", "B", "Ni", "Ni", "Ni", "Ni", "Ni", "Ni", "Ni", "Ni", "B", "B", "Ni", "Ni", "B", "Ni", "B", "Ni", "Ni", "Ni", "Ni", "Ni", "Ni", "Ni", "Ni", "P", "Ni", "P", "P", "P", "P", "Ni", "Al", "Al", "Al", "Al", "Al", "P", "P", "P", "P", "P", "Al", "Al", "Al", "Al", "Al", "P", "P", "P", "P", "P", "Al", "Al", "Al", "Al", "Al", "P", "P", "P", "P", "P", "Al", "Al", "Al", "Al", "Al", "P", "P", "P", "P", "P", "Al", "Al", "Al", "Al", "Al", "P", "P", "P", "P", "P", "Al", "Al", "Al", "Al", "Al", "P", "P", "P", "P", "P", "Al", "Al", "Al", "Al", "Al", "P", "P", "P", "P", "P", "Al", "Al", "Al", "Al", "Al", "Ni", "Ni", "P", "P", "P", "P", "Ni", "P", "Ni", "Ni", "Ni", "Ni", "Ni", "Ni", "Ni", "Ni", "B", "B", "Ni", "Ni", "B", "B", "Ni", "Ni", "Ni", "Ni", "Ni", "Ni", "Ni", "Ni", "B", "B", "Ni", "Ni", "Ni", "Ni", "B", "B", "Ni", "Ni", "Ni", "Ni", "Ni", "Ni", "Ni", "Ni", "B", "B", "Ni", "Ni", "Ni", "Ni", "B", "B", "Ni", "Ni", "Ni", "Ni", "Ni", "Ni", "Ni", "Ni", "B", "B", "Ni", "Ni", "Ni", "Ni", "B", "B", "Ni", "Ni", "Ni", "Ni", "Ni", "Ni", "Ni", "Ni", "B", "B", "Ni", "Ni", "Ni", "Ni", "B", "B", "Ni", "Ni", "Ni", "Ni", "Ni", "Ni", "Ni", "Ni", "B", "B", "Ni", "Ni"], "cartesian_positions_angstrom": [[-6.209, 4.986, -13.884], [-2.099, 10.611, -13.752], [1.935, 8.488, -13.728], [-2.326, 2.774, -13.627], [-0.009, 6.808, -13.437], [-4.966, 6.531, -13.365], [-4.048, 9.059, -13.332], [-1.17, 4.402, -13.346], [1.244, 4.587, -13.354], [-3.752, 4.163, -13.278], [-2.516, 6.577, -13.213], [0.047, 2.206, -13.089], [2.01, 6.567, -12.945], [-2.116, 8.555, -12.818], [-0.143, 9.429, -12.776], [-5.894, 4.666, -11.985], [-3.873, 5.649, -11.972], [3.56, 7.351, -11.84], [0.015, 4.389, -11.747], [-1.91, 2.562, -11.557], [-2.08, 9.953, -11.338], [1.217, 7.745, -11.364], [-3.697, 7.706, -11.353], [-1.195, 7.656, -11.242], [1.947, 5.412, -11.246], [-6.222, 6.966, -11.227], [-1.87, 5.171, -11.15], [-0.033, 1.624, -10.861], [-3.972, 3.856, -10.85], [0.019, 9.434, -10.511], [0.006, 6.034, -10.39], [-3.915, 9.667, -10.219], [-3.857, 5.933, -10.018], [-0.086, 0.21, -9.192], [-1.873, 1.986, -9.082], [-6.001, 5.847, -8.973], [-1.858, 9.674, -8.907], [1.844, 5.776, -8.802], [-1.819, 5.785, -8.777], [1.951, 7.791, -7.588], [-5.84, 3.884, -7.571], [-1.906, 3.802, -7.525], [-1.908, 7.764, -7.506], [1.892, 3.839, -7.487], [0.017, 7.755, -6.148], [-3.87, 3.872, -6.173], [-3.872, 7.738, -6.152], [-0.01, -0.001, -6.156], [-0.013, 3.857, -6.117], [0.0, 9.673, -4.788], [-3.869, 5.804, -4.788], [-3.869, 9.673, -4.788], [0.0, 1.935, -4.788], [0.0, 5.804, -4.788], [1.935, 5.804, -3.42], [-1.935, 1.935, -3.42], [-1.935, 5.804, -3.42], [-1.935, 9.673, -3.42], [-5.804, 5.804, -3.42], [1.935, 7.738, -2.052], [-1.935, 3.869, -2.052], [-1.935, 7.738, -2.052], [-5.804, 3.869, -2.052], [1.935, 3.869, -2.052], [-3.869, 7.738, -0.684], [0.0, 0.0, -0.684], [0.0, 3.869, -0.684], [0.0, 7.738, -0.684], [-3.869, 3.869, -0.684], [-3.869, 9.673, 0.684], [0.0, 1.935, 0.684], [0.0, 5.804, 0.684], [-3.869, 1.935, 0.684], [-3.869, 5.804, 0.684], [-1.935, 5.804, 2.052], [-1.935, 9.673, 2.052], [-5.804, 5.804, 2.052], [1.935, 5.804, 2.052], [-1.935, 1.935, 2.052], [-1.935, 7.738, 3.42], [-5.804, 3.869, 3.42], [1.935, 3.869, 3.42], [1.935, 7.738, 3.42], [-1.935, 3.869, 3.42], [0.0, 3.869, 4.788], [0.0, 7.738, 4.788], [-3.869, 3.869, 4.788], [-3.869, 7.738, 4.788], [0.0, 0.0, 4.788], [0.011, 5.803, 6.164], [-3.883, 1.942, 6.169], [-3.859, 5.793, 6.161], [-3.885, 9.678, 6.161], [0.024, 1.933, 6.16], [-1.921, 1.958, 7.5], [-1.921, 5.767, 7.522], [1.933, 5.785, 7.546], [-1.961, 9.721, 7.545], [-5.778, 5.775, 7.55], [-2.029, 7.736, 8.842], [1.862, 7.77, 8.864], [-5.801, 7.722, 8.912], [-5.86, 3.877, 8.942], [-1.852, 3.834, 8.932], [-0.096, 7.824, 10.137], [-3.836, 3.833, 10.186], [-3.888, 7.734, 10.281], [0.064, 3.719, 10.334], [2.872, 7.792, 10.958], [-6.347, 4.09, 11.09], [-1.148, 9.722, 11.124], [-0.091, 5.778, 11.555], [-3.452, 9.771, 11.59], [-3.813, 5.741, 11.648], [0.15, 1.948, 12.04], [-0.013, 7.802, 12.538], [-3.487, 2.337, 12.551], [2.139, 6.269, 12.618], [-1.979, 6.006, 12.749], [-4.158, 7.734, 12.73], [0.928, 4.052, 12.751], [-1.563, 3.558, 12.868], [-5.53, 5.521, 12.912], [-1.693, 1.102, 13.109], [-1.98, 10.611, 13.261], [0.258, 5.975, 13.502], [-3.854, 9.644, 13.498], [-3.735, 4.026, 13.989], [0.202, 2.168, 14.286], [-5.659, 6.918, 14.284], [-1.994, 4.904, 14.435], [-0.031, 9.281, 14.592], [-3.913, 11.205, 14.71], [-5.215, 8.799, 14.706], [-1.178, 6.894, 14.807], [-3.701, 6.407, 14.786], [-2.69, 8.82, 14.827], [1.218, 7.094, 14.841], [0.003, 4.67, 14.978], [-1.446, 0.954, 15.163], [-5.385, 2.733, 15.224], [-5.684, 4.776, 15.278], [-1.86, 2.967, 15.324], [-2.139, 5.197, 16.356], [-6.069, 7.057, 16.224], [-2.565, 7.211, 16.279], [1.426, 5.229, 16.372], [-4.059, 3.446, 16.6], [-0.194, 1.527, 16.653], [-1.253, 8.77, 16.732], [2.597, 6.857, 16.796], [-2.69, 10.76, 16.823], [1.188, 8.851, 16.772], [-4.02, 8.457, 16.893], [-0.009, 6.535, 16.955], [-6.044, 4.967, 17.245], [-2.187, 3.054, 17.286], [-4.212, 5.935, 17.296], [-0.322, 3.989, 17.368], [-2.169, 7.01, 18.236], [1.704, 5.084, 18.315], [-0.35, 7.972, 18.332], [-4.166, 9.878, 18.321], [-2.424, 4.474, 18.708], [-6.253, 6.391, 18.68], [-3.658, 2.158, 18.741], [-7.532, 4.097, 18.752], [-5.074, 4.14, 18.812], [-1.216, 2.213, 18.84], [-2.288, 9.483, 18.914], [1.541, 7.583, 18.911], [-3.889, 5.746, 19.261], [0.04, 3.784, 19.303], [-4.189, 7.788, 19.322], [-0.347, 5.835, 19.337], [-0.688, 8.126, 20.278], [-4.541, 10.071, 20.266], [-1.008, 10.172, 20.335], [2.832, 8.246, 20.316], [-2.589, 6.422, 20.672], [1.316, 4.453, 20.705], [-3.669, 4.02, 20.808], [0.214, 2.078, 20.791], [-5.085, 6.012, 20.864], [-1.214, 4.051, 20.843], [-6.34, 3.71, 20.907], [-2.495, 1.769, 20.941], [-4.538, 7.939, 21.267], [-0.716, 6.02, 21.275], [-2.719, 8.899, 21.344], [1.15, 6.95, 21.302], [-0.693, 9.974, 22.303], [3.14, 8.055, 22.265], [-2.711, 3.172, 22.395], [-6.613, 5.1, 22.382], [-0.852, 7.446, 22.696], [-4.876, 9.372, 22.655], [-2.183, 5.117, 22.749], [-6.07, 7.031, 22.847], [-3.615, 7.146, 22.863], [0.269, 5.18, 22.796], [-4.723, 4.708, 22.976], [-0.794, 2.771, 22.974], [-2.286, 8.712, 23.28], [1.441, 6.814, 23.274], [-2.79, 10.727, 23.236], [1.172, 8.883, 23.408]]}, "structure_relaxed_in_r2scan": {"lattice_angstrom": [[3.869, 7.738, 0.0], [-7.738, 3.869, 0.0], [2.771, 0.482, 38.091]], "species": ["B", "Ni", "Ni", "B", "Ni", "Ni", "Ni", "Ni", "Ni", "Ni", "Ni", "Ni", "B", "B", "Ni", "Ni", "B", "Ni", "B", "Ni", "Ni", "Ni", "Ni", "Ni", "Ni", "Ni", "Ni", "P", "Ni", "P", "P", "P", "P", "Ni", "Al", "Al", "Al", "Al", "Al", "P", "P", "P", "P", "P", "Al", "Al", "Al", "Al", "Al", "P", "P", "P", "P", "P", "Al", "Al", "Al", "Al", "Al", "P", "P", "P", "P", "P", "Al", "Al", "Al", "Al", "Al", "P", "P", "P", "P", "P", "Al", "Al", "Al", "Al", "Al", "P", "P", "P", "P", "P", "Al", "Al", "Al", "Al", "Al", "P", "P", "P", "P", "P", "Al", "Al", "Al", "Al", "Al", "P", "P", "P", "P", "P", "Al", "Al", "Al", "Al", "Al", "Ni", "Ni", "P", "P", "P", "P", "Ni", "P", "Ni", "Ni", "Ni", "Ni", "Ni", "Ni", "Ni", "Ni", "B", "B", "Ni", "Ni", "B", "B", "Ni", "Ni", "Ni", "Ni", "Ni", "Ni", "Ni", "Ni", "B", "B", "Ni", "Ni", "Ni", "Ni", "B", "B", "Ni", "Ni", "Ni", "Ni", "Ni", "Ni", "Ni", "Ni", "B", "B", "Ni", "Ni", "Ni", "Ni", "B", "B", "Ni", "Ni", "Ni", "Ni", "Ni", "Ni", "Ni", "Ni", "B", "B", "Ni", "Ni", "Ni", "Ni", "B", "B", "Ni", "Ni", "Ni", "Ni", "Ni", "Ni", "Ni", "Ni", "B", "B", "Ni", "Ni", "Ni", "Ni", "B", "B", "Ni", "Ni", "Ni", "Ni", "Ni", "Ni", "Ni", "Ni", "B", "B", "Ni", "Ni"], "cartesian_positions_angstrom": [[-6.218, 4.972, -13.864], [-2.09, 10.61, -13.764], [1.955, 8.495, -13.719], [-2.293, 2.778, -13.628], [-0.002, 6.834, -13.437], [-4.945, 6.512, -13.361], [-4.037, 9.063, -13.299], [-1.151, 4.423, -13.351], [1.261, 4.598, -13.351], [-3.736, 4.142, -13.268], [-2.495, 6.565, -13.186], [0.06, 2.244, -13.07], [1.999, 6.555, -12.923], [-2.11, 8.539, -12.814], [-0.146, 9.418, -12.789], [-5.878, 4.641, -11.981], [-3.86, 5.625, -11.956], [3.555, 7.363, -11.85], [0.026, 4.315, -11.731], [-1.91, 2.5, -11.564], [-2.08, 9.941, -11.358], [1.196, 7.713, -11.352], [-3.723, 7.687, -11.354], [-1.213, 7.615, -11.225], [1.954, 5.383, -11.22], [-6.189, 6.935, -11.207], [-1.848, 5.129, -11.163], [-0.021, 1.606, -10.839], [-3.94, 3.826, -10.832], [0.003, 9.396, -10.534], [0.013, 5.981, -10.386], [-3.908, 9.71, -10.227], [-3.89, 5.901, -9.997], [-0.079, 0.234, -9.113], [-1.881, 1.991, -9.099], [-6.036, 5.867, -8.949], [-1.853, 9.681, -8.92], [1.829, 5.782, -8.802], [-1.825, 5.797, -8.798], [1.944, 7.802, -7.584], [-5.84, 3.889, -7.57], [-1.908, 3.812, -7.538], [-1.909, 7.773, -7.51], [1.893, 3.854, -7.472], [0.017, 7.754, -6.152], [-3.869, 3.874, -6.181], [-3.867, 7.736, -6.154], [-0.009, -0.0, -6.156], [-0.022, 3.861, -6.122], [0.0, 9.673, -4.788], [-3.869, 5.804, -4.788], [-3.869, 9.673, -4.788], [0.0, 1.935, -4.788], [0.0, 5.804, -4.788], [1.935, 5.804, -3.42], [-1.935, 1.935, -3.42], [-1.935, 5.804, -3.42], [-1.935, 9.673, -3.42], [-5.804, 5.804, -3.42], [1.935, 7.738, -2.052], [-1.935, 3.869, -2.052], [-1.935, 7.738, -2.052], [-5.804, 3.869, -2.052], [1.935, 3.869, -2.052], [-3.869, 7.738, -0.684], [0.0, 0.0, -0.684], [0.0, 3.869, -0.684], [0.0, 7.738, -0.684], [-3.869, 3.869, -0.684], [-3.869, 9.673, 0.684], [0.0, 1.935, 0.684], [0.0, 5.804, 0.684], [-3.869, 1.935, 0.684], [-3.869, 5.804, 0.684], [-1.935, 5.804, 2.052], [-1.935, 9.673, 2.052], [-5.804, 5.804, 2.052], [1.935, 5.804, 2.052], [-1.935, 1.935, 2.052], [-1.935, 7.738, 3.42], [-5.804, 3.869, 3.42], [1.935, 3.869, 3.42], [1.935, 7.738, 3.42], [-1.935, 3.869, 3.42], [0.0, 3.869, 4.788], [0.0, 7.738, 4.788], [-3.869, 3.869, 4.788], [-3.869, 7.738, 4.788], [0.0, 0.0, 4.788], [0.004, 5.802, 6.158], [-3.888, 1.94, 6.165], [-3.875, 5.796, 6.149], [-3.899, 9.679, 6.159], [0.005, 1.94, 6.15], [-1.932, 1.948, 7.509], [-1.935, 5.753, 7.506], [1.916, 5.802, 7.559], [-1.974, 9.72, 7.541], [-5.8, 5.812, 7.537], [-2.039, 7.714, 8.806], [1.824, 7.776, 8.896], [-5.815, 7.742, 8.93], [-5.878, 3.91, 8.888], [-1.86, 3.831, 8.93], [-0.153, 7.883, 10.168], [-3.866, 3.802, 10.145], [-3.872, 7.771, 10.267], [0.049, 3.751, 10.356], [2.973, 7.784, 10.926], [-6.245, 4.111, 11.077], [-1.063, 9.77, 11.293], [-0.114, 5.815, 11.58], [-3.368, 9.769, 11.604], [-3.844, 5.738, 11.628], [0.175, 1.959, 12.045], [0.01, 7.797, 12.59], [-3.371, 2.327, 12.638], [2.192, 6.297, 12.623], [-2.033, 6.026, 12.75], [-4.15, 7.759, 12.724], [0.952, 4.086, 12.733], [-1.507, 3.55, 12.87], [-5.522, 5.561, 12.937], [-1.626, 1.07, 13.134], [-2.003, 10.719, 13.32], [0.354, 5.977, 13.511], [-3.812, 9.685, 13.503], [-3.707, 4.031, 14.032], [0.241, 2.193, 14.302], [-5.65, 6.978, 14.288], [-1.961, 4.929, 14.417], [0.028, 9.294, 14.642], [-3.908, 11.244, 14.745], [-5.178, 8.842, 14.72], [-1.166, 6.901, 14.793], [-3.699, 6.451, 14.793], [-2.664, 8.871, 14.843], [1.235, 7.106, 14.868], [0.032, 4.678, 14.971], [-1.452, 0.972, 15.196], [-5.328, 2.758, 15.246], [-5.657, 4.798, 15.303], [-1.822, 2.98, 15.339], [-2.135, 5.205, 16.336], [-6.052, 7.08, 16.232], [-2.524, 7.216, 16.28], [1.434, 5.256, 16.37], [-4.028, 3.464, 16.63], [-0.173, 1.549, 16.662], [-1.235, 8.777, 16.75], [2.622, 6.855, 16.802], [-2.669, 10.766, 16.827], [1.217, 8.859, 16.813], [-3.99, 8.453, 16.894], [-0.02, 6.53, 16.948], [-6.032, 4.975, 17.259], [-2.159, 3.053, 17.295], [-4.202, 5.947, 17.31], [-0.313, 4.004, 17.374], [-2.151, 7.002, 18.234], [1.721, 5.064, 18.304], [-0.324, 7.965, 18.33], [-4.168, 9.874, 18.33], [-2.408, 4.478, 18.703], [-6.253, 6.402, 18.681], [-3.666, 2.157, 18.752], [-7.534, 4.09, 18.746], [-5.075, 4.145, 18.816], [-1.221, 2.217, 18.853], [-2.295, 9.471, 18.911], [1.552, 7.554, 18.909], [-3.877, 5.735, 19.264], [0.035, 3.777, 19.305], [-4.176, 7.77, 19.327], [-0.328, 5.824, 19.342], [-0.695, 8.106, 20.267], [-4.551, 10.047, 20.259], [-1.016, 10.145, 20.337], [2.838, 8.223, 20.307], [-2.581, 6.403, 20.678], [1.311, 4.437, 20.711], [-3.662, 3.981, 20.786], [0.221, 2.042, 20.776], [-5.076, 5.985, 20.85], [-1.212, 4.029, 20.845], [-6.35, 3.672, 20.896], [-2.497, 1.726, 20.94], [-4.55, 7.912, 21.266], [-0.712, 5.99, 21.269], [-2.732, 8.87, 21.347], [1.138, 6.931, 21.31], [-0.699, 9.929, 22.292], [3.138, 8.008, 22.248], [-2.719, 3.139, 22.379], [-6.631, 5.066, 22.37], [-0.865, 7.408, 22.7], [-4.885, 9.341, 22.65], [-2.209, 5.085, 22.746], [-6.081, 6.981, 22.831], [-3.637, 7.106, 22.85], [0.241, 5.132, 22.789], [-4.739, 4.663, 22.928], [-0.805, 2.713, 22.946], [-2.304, 8.666, 23.275], [1.411, 6.749, 23.269], [-2.795, 10.681, 23.232], [1.163, 8.823, 23.395]]}}], "notes_on_the_results": {"notes": ["in cells 1, 2, 3 and 4 the two interfaces together are rich in the semiconductor's anions, as the search could choose among a face's endings and add atoms; a real contact with fewer to draw on could have another barrier", "the chemical potentials given are in the middle of the range that the two crystals allow; the search could add or remove atoms at those, as if from a reservoir, and the interface energy includes what that gained; had the two crystals been their only source, with pure elements left over, the same cells would give about 1.7 J/m², or less if those elements reacted in turn", "in 3 of its 4 cells the two crystals have mixed, so the interface isn't abrupt: the barrier there is that of the mixed layer found, and not of the contact's own crystal and face, and the interface energy includes the heat of that reaction, as far as this thin cell and short search let it go"]}, "run_times": ["structure search with the learned potential PET-MAD, 6 runs (207 to 292 atoms): 1,023 to 2,281 s each on 16 vCPUs (AMD EPYC, Intel Xeon).", "r²SCAN relaxation in our DFT code, 2 runs (278 to 292 atoms): 225 to 327 s each on 60 vCPUs (AMD EPYC).", "r²SCAN single point in our DFT code (292 atoms): 659 s on 60 vCPUs (AMD EPYC).", "r²SCAN single point in our DFT code, 2 runs (246 to 278 atoms): 209 to 408 s each on 60 vCPUs (AMD EPYC).", "r²SCAN relaxation in our DFT code, 2 runs (207 to 246 atoms): 267 to 276 s each on 16 vCPUs (AMD EPYC).", "r²SCAN single point in our DFT code (207 atoms): 295 s on 16 vCPUs (AMD EPYC)."]}